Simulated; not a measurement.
{"subject": "A step of wet etching: the Si–N bond of SiF₂–NH in the ring SiF₂NH(SiH₂NH)₃, attacked in water by water, helped by H₃PO₄, with 3 further water molecules", "context": "The cluster is a free molecule that stands for one site of silicon nitride, with no lattice to hold it. The etchant is met in hot phosphoric acid. Clusters and etchants are crossed systematically, so this needn't be a workable etch, and one step's rate isn't a film's etch rate.", "cluster_smiles": "F[Si:1]1(F)N[SiH2]N[SiH2]N[SiH2][NH:2]1", "etchant_smiles": "[OH2:3].OP(O)(O)=O", "numbered_atoms": "1 is the centre, 2 leaves it, and 3 or an atom like it attacks. Protons on N, O, S and halogens are free to move, so the names are of the starting forms.", "total_charge": 0, "method": {"search": "A learned potential (OrbMol-v2), with a correction for the solvent that we fitted to DFT, searched at random for the complexes, intermediates and saddles, with protons passing directly or by way of the other molecules. It kept only paths on which the named etchant breaks the named bond, though a water may bind the centre too, and which leave the cluster's other bonds whole. So an attack by another of the molecules, on another bond or on a capping group may be faster. Most of that search ran on a quicker network that we taught to copy the potential, which then refined the lowest. All structures are closed shells, so no path by way of radicals, or of the solid's own electrons and holes, was searched.", "structures_and_vibrations": "B3LYP-D4 in PySCF, in a C-PCM continuum of water with SMD's radii (but at least 2 Å for metals), then converged the lowest candidates, followed each saddle downhill to both its ends by relaxations in short steps, and gave the vibrations, by differences of its forces. Its basis is def2-SVP on H to F, and def2-TZVP on heavier atoms without the main groups' f functions, with diffuse functions on N, chalcogens and halogens. Every structure, vibration and energy here is from DFT or beyond. ", "energies": "Final energies are single points by PySCF, in the def2-TZVPD basis with density fitting, in SMD's continuum of water at 25 °C, with SMD18's radii for Br and I and at least 2 Å for each metal. Elements past Kr have def2's scalar-relativistic core potentials, and there is no other relativity, no spin–orbit coupling and no counterpoise correction. The second continuum is C-PCM, with 1.2 times the van der Waals radii (1.32 Å for H, and at least 2.4 Å for metals) and no surface tensions. The values in a vacuum are on the same structures. There most ions with two or more negative charges don't bind their last electrons, which only the basis holds in. CCSD(T) is a composite estimate of its basis limit in a vacuum, with ωB97M-V's solvation energy added: Hartree–Fock in quadruple zeta, MP2's correlation extrapolated from triple and quadruple zeta (both by PySCF), and Psi4's DLPNO-CCSD(T) less its local MP2 in triple zeta, with its normal cut-offs, but for a tight one on pairs and looser ones on triples. The bases are jun-cc-pV(n+d)Z for H, B to F and Al to Cl, cc-pwCVnZ for the d block, and aug-cc-pwCVnZ less its highest diffuse shell for the heavier p block, with core potentials from Cu on. The d block's outer cores and the heavier p block's d shells are correlated, and other cores are frozen. On 14 small reactions of ours, the local approximation was 0.014 eV (0.6% of their mean size) from canonical CCSD(T) on average, and at most 0.04 eV (3%), and bound every complex a little too weakly.", "charges_and_bond_orders": "Charges, Wiberg's bond orders (both in intrinsic atomic orbitals) and frontier levels are ωB97M-V's in SMD. Atoms are numbered by their lines in that point's own structure, and angles are in degrees.", "free_energies": "A free energy adds to each method's energy the zero-point and thermal terms of a rigid rotor and harmonic oscillator, with Grimme's free-rotor entropy for soft modes, at 1 mol/L. Each state is the lowest arrangement that was found for it, with no symmetry number or entropy of conformers, so values are for one bond. Changes of conformer and of hydrogen bonds, the moves of protons away from an intermediate's centre or within the reactants' and products' complexes, and a metal's uptake of water are all taken to be fast.", "barriers_and_rates": "The barrier is the largest rise in free energy along the path, from the separate reactants, their complex, or any intermediate that is reached before that rise's top. B3LYP-D4, with estimated thermal terms, judges which minima off the path are so reached. But where such a minimum seemed deep enough to raise the barrier, and its way in lay within about 30 kJ/mol of that top, ωB97M-V at 25 °C settles it for all methods. Every method's barrier is along the path that is lowest by ωB97M-V, which needn't be its own lowest. Rates are Eyring's, with no tunnelling or recrossing. The continuum is that of pure water at 25 °C at every temperature, which is a rough stand-in for a hot or concentrated bath, and its own entropy is counted in the energy. Bringing molecules together costs a gas's entropy here, so a barrier from the separate reactants probably grows too fast with temperature, by roughly 15 kJ/mol in 100 K, and these rates give no reliable activation energy."}, "known_errors": "These calculations missed their check against measurements, in every method. On 31 measured rates of molecules in water, ωB97M-V's barriers are 13 kJ/mol (17%) off on average, which is over a hundredfold in rate. It orders 49 of 53 clearly different pairs of molecules' rates rightly, but its differences are about as far off as the measured ones are large. Against 19 etch rates of Si, Ge and their compounds, each taken as one site's barrier, it's 27 kJ/mol (30%) off, and orders only 16 of 21 clear pairs rightly, so it doesn't predict selectivities. Its 22 activation energies are 30 kJ/mol (51%) too low on average. No molecule tested an oxidation, fluoride's attack on Si, or any bond of Si or Ge but Si–O, and nothing tested HfO₂, ZrO₂, a low-k film or any III–V compound but AlN. For Si–N bonds, ωB97M-V's barriers are 38 kJ/mol (40%) too low on average against six etch rates of silicon nitride, and they wrongly make it faster than silica in dilute HF. Water's own path also runs in such a bath, so a barrier above water's doesn't mean that this etchant slows the step. In our own tests, three new searches in place of the one, with an earlier and less thorough way of following them up, moved 102 barriers by 4 kJ/mol (6%) on average, 13 of them by over 10, and by at most 26. Converging and vibrating the structures again in a triple-zeta basis on every atom moved 21 smaller cases' barriers by 1.2 kJ/mol (1.4%) on average, and by at most 4. The forces leave out the grid's response. Adding it, on a finer grid, moved 34 structures' free energies by 0.3 kJ/mol on average (0.4% of a typical barrier), and by at most 3.", "separate_reactants": {"about": "The zero of every level is the cluster alone at 1 mol/L, and the etchant together with its waters at 1 mol/L, each in the continuum.", "cluster": {"centre": "Si2", "centre's_charge": 1.96, "centre's_neighbours": [{"atoms": "Si2–N10", "group": "NH(Si), which leaves", "length_ang": 1.69, "bond_order": 0.81, "charge": -1.21, "hydrogen_bonds_accepted": 0}, {"atoms": "Si2–F1", "group": "F", "length_ang": 1.61, "bond_order": 0.64, "charge": -0.58, "hydrogen_bonds_accepted": 0, "angle_from_the_leaving_atom": 113}, {"atoms": "Si2–F3", "group": "F", "length_ang": 1.614, "bond_order": 0.61, "charge": -0.58, "hydrogen_bonds_accepted": 0, "angle_from_the_leaving_atom": 106}, {"atoms": "Si2–N4", "group": "NH(Si)", "length_ang": 1.686, "bond_order": 0.83, "charge": -1.21, "hydrogen_bonds_accepted": 0, "angle_from_the_leaving_atom": 114}], "highest_filled_eV": -9.672, "lowest_empty_eV": 0.841}, "etchant_with_its_waters": {"molecules": "H₃PO₄ + 4 H₂O", "highest_filled_eV": -11.133}}, "mechanism": "associative: the centre takes a new group, and the bond breaks afterwards", "lowest_path_found": [{"point": "the reactants' complex", "molecules": "Si₄H₁₀N₄F₂ + H₃PO₄ + 4 H₂O", "free_energy_at_25_C_kJ_per_mol": {"ωB97M-V": 29.6, "PBE0-D3(BJ)": 15.8, "r²SCAN-D4": 19.1, "LC-ωPBE-D3(BJ)": 21.9, "ωB97M-V in C-PCM": 33.7}, "energy_without_thermal_terms_by_ωB97M-V_kJ_per_mol": -39.8, "centre": "Si2", "centre's_charge": 1.96, "centre's_neighbours": [{"atoms": "Si2–N10", "group": "NH(Si), which leaves", "length_ang": 1.685, "bond_order": 0.82, "charge": -1.2, "hydrogen_bonds_accepted": 0}, {"atoms": "Si2–F1", "group": "F", "length_ang": 1.609, "bond_order": 0.63, "charge": -0.58, "hydrogen_bonds_accepted": 0, "angle_from_the_leaving_atom": 108}, {"atoms": "Si2–F3", "group": "F", "length_ang": 1.608, "bond_order": 0.64, "charge": -0.58, "hydrogen_bonds_accepted": 0, "angle_from_the_leaving_atom": 112}, {"atoms": "Si2–N4", "group": "NH(Si)", "length_ang": 1.701, "bond_order": 0.8, "charge": -1.2, "hydrogen_bonds_accepted": 1, "angle_from_the_leaving_atom": 115}]}, {"point": "saddle 1", "what": "Between the two ends of its descents, Si2–O16 forms.", "unstable_mode_per_cm": "105i", "that_mode_mostly_changes": ["Si2–O16"], "free_energy_at_25_C_kJ_per_mol": {"ωB97M-V": 32.5, "PBE0-D3(BJ)": 32.9, "r²SCAN-D4": 29.0, "LC-ωPBE-D3(BJ)": 31.3, "ωB97M-V in C-PCM": 36.9}, "energy_without_thermal_terms_by_ωB97M-V_kJ_per_mol": -30.5, "centre": "Si2", "centre's_charge": 1.89, "centre's_neighbours": [{"atoms": "Si2–N10", "group": "NH(Si), which leaves", "length_ang": 1.711, "bond_order": 0.78, "charge": -1.18, "hydrogen_bonds_accepted": 1}, {"atoms": "Si2–F1", "group": "F", "length_ang": 1.615, "bond_order": 0.62, "charge": -0.57, "hydrogen_bonds_accepted": 0, "angle_from_the_leaving_atom": 116}, {"atoms": "Si2–F3", "group": "F", "length_ang": 1.642, "bond_order": 0.57, "charge": -0.6, "hydrogen_bonds_accepted": 0, "angle_from_the_leaving_atom": 100}, {"atoms": "Si2–N4", "group": "NH(Si)", "length_ang": 1.712, "bond_order": 0.78, "charge": -1.17, "hydrogen_bonds_accepted": 1, "angle_from_the_leaving_atom": 123}, {"atoms": "Si2–O16", "group": "O(P)", "length_ang": 2.332, "bond_order": 0.19, "charge": -1.0, "hydrogen_bonds_accepted": 1, "angle_from_the_leaving_atom": 81}], "other_imaginary_modes_counted_as_real_per_cm": ["2i"]}, {"point": "intermediate 1", "what": "an adduct", "molecules": "Si₄H₁₃PN₄O₄F₂ + 4 H₂O", "free_energy_at_25_C_kJ_per_mol": {"ωB97M-V": 19.4, "PBE0-D3(BJ)": 20.5, "r²SCAN-D4": 22.0, "LC-ωPBE-D3(BJ)": 10.5, "ωB97M-V in C-PCM": 28.4}, "energy_without_thermal_terms_by_ωB97M-V_kJ_per_mol": -48.1, "centre": "Si2", "centre's_charge": 1.87, "centre's_neighbours": [{"atoms": "Si2–N10", "group": "NH(Si), which leaves", "length_ang": 1.726, "bond_order": 0.76, "charge": -1.19, "hydrogen_bonds_accepted": 0}, {"atoms": "Si2–F1", "group": "F", "length_ang": 1.669, "bond_order": 0.55, "charge": -0.57, "hydrogen_bonds_accepted": 2, "angle_from_the_leaving_atom": 117}, {"atoms": "Si2–F3", "group": "F", "length_ang": 1.705, "bond_order": 0.5, "charge": -0.65, "hydrogen_bonds_accepted": 0, "angle_from_the_leaving_atom": 92}, {"atoms": "Si2–N4", "group": "NH(Si)", "length_ang": 1.738, "bond_order": 0.73, "charge": -1.18, "hydrogen_bonds_accepted": 0, "angle_from_the_leaving_atom": 123}, {"atoms": "Si2–O16", "group": "O(P)", "length_ang": 1.814, "bond_order": 0.45, "charge": -0.99, "hydrogen_bonds_accepted": 0, "angle_from_the_leaving_atom": 91}]}, {"point": "saddle 2", "what": "Between the two ends of its descents, H34 moves from O15 to N10.", "unstable_mode_per_cm": "668i", "that_mode_mostly_changes": ["N10–H34", "O15–H34"], "free_energy_at_25_C_kJ_per_mol": {"ωB97M-V": 29.3, "PBE0-D3(BJ)": 23.7, "r²SCAN-D4": 22.5, "LC-ωPBE-D3(BJ)": 14.9, "ωB97M-V in C-PCM": 38.2}, "energy_without_thermal_terms_by_ωB97M-V_kJ_per_mol": -37.9, "centre": "Si2", "centre's_charge": 1.88, "centre's_neighbours": [{"atoms": "Si2–N10", "group": "NH(Si), which leaves", "length_ang": 1.793, "bond_order": 0.63, "charge": -1.11, "hydrogen_bonds_accepted": 1}, {"atoms": "Si2–F1", "group": "F", "length_ang": 1.636, "bond_order": 0.61, "charge": -0.58, "hydrogen_bonds_accepted": 0, "angle_from_the_leaving_atom": 116}, {"atoms": "Si2–F3", "group": "F", "length_ang": 1.721, "bond_order": 0.49, "charge": -0.62, "hydrogen_bonds_accepted": 1, "angle_from_the_leaving_atom": 92}, {"atoms": "Si2–N4", "group": "NH(Si)", "length_ang": 1.728, "bond_order": 0.75, "charge": -1.17, "hydrogen_bonds_accepted": 0, "angle_from_the_leaving_atom": 119}, {"atoms": "Si2–O16", "group": "O(P)", "length_ang": 1.795, "bond_order": 0.48, "charge": -0.99, "hydrogen_bonds_accepted": 0, "angle_from_the_leaving_atom": 92}], "other_changing_bonds": [{"atoms": "N10–H34", "length_ang": 1.396, "bond_order": 0.33}, {"atoms": "O15–H34", "length_ang": 1.139, "bond_order": 0.5}]}, {"point": "intermediate 2", "what": "an adduct", "molecules": "Si₄H₁₃PN₄O₄F₂ + 4 H₂O", "free_energy_at_25_C_kJ_per_mol": {"ωB97M-V": 11.0, "PBE0-D3(BJ)": 6.0, "r²SCAN-D4": 8.9, "LC-ωPBE-D3(BJ)": -2.1, "ωB97M-V in C-PCM": 19.5}, "energy_without_thermal_terms_by_ωB97M-V_kJ_per_mol": -73.5, "centre": "Si2", "centre's_charge": 1.9, "centre's_neighbours": [{"atoms": "Si2–N10", "group": "NH₂(Si), which leaves", "length_ang": 1.842, "bond_order": 0.55, "charge": -0.97, "hydrogen_bonds_accepted": 0}, {"atoms": "Si2–F1", "group": "F", "length_ang": 1.645, "bond_order": 0.6, "charge": -0.57, "hydrogen_bonds_accepted": 1, "angle_from_the_leaving_atom": 114}, {"atoms": "Si2–F3", "group": "F", "length_ang": 1.692, "bond_order": 0.52, "charge": -0.64, "hydrogen_bonds_accepted": 0, "angle_from_the_leaving_atom": 88}, {"atoms": "Si2–N4", "group": "NH(Si)", "length_ang": 1.725, "bond_order": 0.76, "charge": -1.17, "hydrogen_bonds_accepted": 0, "angle_from_the_leaving_atom": 120}, {"atoms": "Si2–O16", "group": "O(P)", "length_ang": 1.753, "bond_order": 0.53, "charge": -1.0, "hydrogen_bonds_accepted": 0, "angle_from_the_leaving_atom": 92}]}, {"point": "saddle 3", "what": "Between the two ends of its descents, Si2–O11 forms.", "unstable_mode_per_cm": "82i", "that_mode_mostly_changes": ["Si2–O11"], "free_energy_at_25_C_kJ_per_mol": {"ωB97M-V": 37.7, "PBE0-D3(BJ)": 39.9, "r²SCAN-D4": 38.4, "LC-ωPBE-D3(BJ)": 27.2, "ωB97M-V in C-PCM": 50.4}, "energy_without_thermal_terms_by_ωB97M-V_kJ_per_mol": -46.0, "centre": "Si2", "centre's_charge": 1.89, "centre's_neighbours": [{"atoms": "Si2–N10", "group": "NH₂(Si), which leaves", "length_ang": 1.867, "bond_order": 0.52, "charge": -0.95, "hydrogen_bonds_accepted": 0}, {"atoms": "Si2–F1", "group": "F", "length_ang": 1.662, "bond_order": 0.57, "charge": -0.58, "hydrogen_bonds_accepted": 1, "angle_from_the_leaving_atom": 99}, {"atoms": "Si2–F3", "group": "F", "length_ang": 1.682, "bond_order": 0.53, "charge": -0.63, "hydrogen_bonds_accepted": 0, "angle_from_the_leaving_atom": 92}, {"atoms": "Si2–N4", "group": "NH(Si)", "length_ang": 1.742, "bond_order": 0.73, "charge": -1.16, "hydrogen_bonds_accepted": 0, "angle_from_the_leaving_atom": 110}, {"atoms": "Si2–O11", "group": "OH₂", "length_ang": 2.851, "bond_order": 0.08, "charge": -0.8, "hydrogen_bonds_accepted": 0, "angle_from_the_leaving_atom": 168}, {"atoms": "Si2–O16", "group": "O(P)", "length_ang": 1.735, "bond_order": 0.55, "charge": -0.99, "hydrogen_bonds_accepted": 0, "angle_from_the_leaving_atom": 95}]}, {"point": "intermediate 3", "what": "an adduct", "molecules": "Si₄H₁₅PN₄O₅F₂ + 3 H₂O", "free_energy_at_25_C_kJ_per_mol": {"ωB97M-V": 11.1, "PBE0-D3(BJ)": 14.2, "r²SCAN-D4": 9.3, "LC-ωPBE-D3(BJ)": -2.1, "ωB97M-V in C-PCM": 24.3}, "energy_without_thermal_terms_by_ωB97M-V_kJ_per_mol": -74.3, "centre": "Si2", "centre's_charge": 1.85, "centre's_neighbours": [{"atoms": "Si2–N10", "group": "NH₂(Si), which leaves", "length_ang": 1.96, "bond_order": 0.44, "charge": -0.93, "hydrogen_bonds_accepted": 0}, {"atoms": "Si2–F1", "group": "F", "length_ang": 1.733, "bond_order": 0.48, "charge": -0.61, "hydrogen_bonds_accepted": 1, "angle_from_the_leaving_atom": 85}, {"atoms": "Si2–F3", "group": "F", "length_ang": 1.69, "bond_order": 0.51, "charge": -0.64, "hydrogen_bonds_accepted": 0, "angle_from_the_leaving_atom": 89}, {"atoms": "Si2–N4", "group": "NH(Si)", "length_ang": 1.8, "bond_order": 0.62, "charge": -1.18, "hydrogen_bonds_accepted": 0, "angle_from_the_leaving_atom": 95}, {"atoms": "Si2–O11", "group": "OH₂", "length_ang": 1.868, "bond_order": 0.43, "charge": -0.7, "hydrogen_bonds_accepted": 0, "angle_from_the_leaving_atom": 171}, {"atoms": "Si2–O16", "group": "O(P)", "length_ang": 1.739, "bond_order": 0.53, "charge": -1.0, "hydrogen_bonds_accepted": 0, "angle_from_the_leaving_atom": 93}]}, {"point": "saddle 4", "what": "Between the two ends of its descents, H39 moves from O15 to N4.", "unstable_mode_per_cm": "226i", "that_mode_mostly_changes": ["N4–H39", "O15–H39"], "free_energy_at_25_C_kJ_per_mol": {"ωB97M-V": 25.2, "PBE0-D3(BJ)": 27.9, "r²SCAN-D4": 18.8, "LC-ωPBE-D3(BJ)": 15.9, "ωB97M-V in C-PCM": 33.9}, "energy_without_thermal_terms_by_ωB97M-V_kJ_per_mol": -55.9, "centre": "Si2", "centre's_charge": 1.84, "centre's_neighbours": [{"atoms": "Si2–N10", "group": "NH₂(Si), which leaves", "length_ang": 1.948, "bond_order": 0.47, "charge": -0.94, "hydrogen_bonds_accepted": 0}, {"atoms": "Si2–F1", "group": "F", "length_ang": 1.687, "bond_order": 0.52, "charge": -0.64, "hydrogen_bonds_accepted": 0, "angle_from_the_leaving_atom": 89}, {"atoms": "Si2–F3", "group": "F", "length_ang": 1.693, "bond_order": 0.5, "charge": -0.61, "hydrogen_bonds_accepted": 0, "angle_from_the_leaving_atom": 91}, {"atoms": "Si2–N4", "group": "NH(Si)", "length_ang": 1.842, "bond_order": 0.59, "charge": -1.12, "hydrogen_bonds_accepted": 1, "angle_from_the_leaving_atom": 93}, {"atoms": "Si2–O16", "group": "O(P)", "length_ang": 1.788, "bond_order": 0.51, "charge": -0.99, "hydrogen_bonds_accepted": 0, "angle_from_the_leaving_atom": 88}, {"atoms": "Si2–O17", "group": "OH₂", "length_ang": 1.869, "bond_order": 0.44, "charge": -0.7, "hydrogen_bonds_accepted": 0, "angle_from_the_leaving_atom": 175}], "other_changing_bonds": [{"atoms": "N4–H39", "length_ang": 1.471, "bond_order": 0.27}, {"atoms": "O15–H39", "length_ang": 1.095, "bond_order": 0.56}]}, {"point": "intermediate 4", "what": "an adduct", "molecules": "Si₄H₁₅PN₄O₅F₂ + 3 H₂O", "free_energy_at_25_C_kJ_per_mol": {"ωB97M-V": -16.6, "PBE0-D3(BJ)": -12.7, "r²SCAN-D4": -20.3, "LC-ωPBE-D3(BJ)": -25.5, "ωB97M-V in C-PCM": -7.5}, "energy_without_thermal_terms_by_ωB97M-V_kJ_per_mol": -102.7, "centre": "Si2", "centre's_charge": 1.85, "centre's_neighbours": [{"atoms": "Si2–N10", "group": "NH₂(Si), which leaves", "length_ang": 1.916, "bond_order": 0.5, "charge": -0.94, "hydrogen_bonds_accepted": 0}, {"atoms": "Si2–F1", "group": "F", "length_ang": 1.683, "bond_order": 0.53, "charge": -0.62, "hydrogen_bonds_accepted": 0, "angle_from_the_leaving_atom": 89}, {"atoms": "Si2–F3", "group": "F", "length_ang": 1.702, "bond_order": 0.48, "charge": -0.6, "hydrogen_bonds_accepted": 0, "angle_from_the_leaving_atom": 89}, {"atoms": "Si2–N4", "group": "NH₂(Si)", "length_ang": 1.93, "bond_order": 0.48, "charge": -0.95, "hydrogen_bonds_accepted": 0, "angle_from_the_leaving_atom": 94}, {"atoms": "Si2–O16", "group": "O(P)", "length_ang": 1.72, "bond_order": 0.58, "charge": -1.0, "hydrogen_bonds_accepted": 0, "angle_from_the_leaving_atom": 93}, {"atoms": "Si2–O17", "group": "OH₂", "length_ang": 1.847, "bond_order": 0.45, "charge": -0.7, "hydrogen_bonds_accepted": 0, "angle_from_the_leaving_atom": 177}]}, {"point": "saddle 5", "what": "Between the two ends of its descents, H31 moves from O11 to O15 and H38 moves from O17 to O11.", "unstable_mode_per_cm": "454i", "that_mode_mostly_changes": ["O17–H38", "O11–H38"], "free_energy_at_25_C_kJ_per_mol": {"ωB97M-V": -18.7, "PBE0-D3(BJ)": -17.8, "r²SCAN-D4": -27.5, "LC-ωPBE-D3(BJ)": -29.7, "ωB97M-V in C-PCM": -10.2}, "energy_without_thermal_terms_by_ωB97M-V_kJ_per_mol": -98.1, "note": "By ωB97M-V, with the thermal terms, it lies under a neighbouring minimum, and so is no barrier from that side.", "centre": "Si2", "centre's_charge": 1.85, "centre's_neighbours": [{"atoms": "Si2–N10", "group": "NH₂(Si), which leaves", "length_ang": 1.937, "bond_order": 0.48, "charge": -0.94, "hydrogen_bonds_accepted": 0}, {"atoms": "Si2–F1", "group": "F", "length_ang": 1.695, "bond_order": 0.52, "charge": -0.62, "hydrogen_bonds_accepted": 0, "angle_from_the_leaving_atom": 88}, {"atoms": "Si2–F3", "group": "F", "length_ang": 1.71, "bond_order": 0.48, "charge": -0.6, "hydrogen_bonds_accepted": 0, "angle_from_the_leaving_atom": 88}, {"atoms": "Si2–N4", "group": "NH₂(Si)", "length_ang": 1.939, "bond_order": 0.47, "charge": -0.95, "hydrogen_bonds_accepted": 0, "angle_from_the_leaving_atom": 92}, {"atoms": "Si2–O16", "group": "O(P)", "length_ang": 1.735, "bond_order": 0.56, "charge": -1.0, "hydrogen_bonds_accepted": 0, "angle_from_the_leaving_atom": 91}, {"atoms": "Si2–O17", "group": "OH", "length_ang": 1.782, "bond_order": 0.52, "charge": -0.78, "hydrogen_bonds_accepted": 1, "angle_from_the_leaving_atom": 178}], "other_changing_bonds": [{"atoms": "O11–H31", "length_ang": 1.042, "bond_order": 0.62}, {"atoms": "O11–H38", "length_ang": 1.171, "bond_order": 0.46}, {"atoms": "O15–H31", "length_ang": 1.48, "bond_order": 0.21}, {"atoms": "O17–H38", "length_ang": 1.244, "bond_order": 0.38}]}, {"point": "intermediate 5", "what": "an adduct", "molecules": "Si₄H₁₅PN₄O₅F₂ + 3 H₂O", "free_energy_at_25_C_kJ_per_mol": {"ωB97M-V": -42.4, "PBE0-D3(BJ)": -29.0, "r²SCAN-D4": -36.3, "LC-ωPBE-D3(BJ)": -47.5, "ωB97M-V in C-PCM": -39.9}, "energy_without_thermal_terms_by_ωB97M-V_kJ_per_mol": -123.1, "centre": "Si2", "centre's_charge": 1.85, "centre's_neighbours": [{"atoms": "Si2–N10", "group": "NH₂(Si), which leaves", "length_ang": 1.94, "bond_order": 0.46, "charge": -0.94, "hydrogen_bonds_accepted": 0}, {"atoms": "Si2–F1", "group": "F", "length_ang": 1.713, "bond_order": 0.49, "charge": -0.6, "hydrogen_bonds_accepted": 1, "angle_from_the_leaving_atom": 88}, {"atoms": "Si2–F3", "group": "F", "length_ang": 1.692, "bond_order": 0.52, "charge": -0.64, "hydrogen_bonds_accepted": 0, "angle_from_the_leaving_atom": 88}, {"atoms": "Si2–N4", "group": "NH₂(Si)", "length_ang": 1.943, "bond_order": 0.46, "charge": -0.95, "hydrogen_bonds_accepted": 0, "angle_from_the_leaving_atom": 93}, {"atoms": "Si2–O11", "group": "OH", "length_ang": 1.736, "bond_order": 0.55, "charge": -0.88, "hydrogen_bonds_accepted": 0, "angle_from_the_leaving_atom": 87}, {"atoms": "Si2–O12", "group": "O(P)", "length_ang": 1.766, "bond_order": 0.53, "charge": -0.97, "hydrogen_bonds_accepted": 0, "angle_from_the_leaving_atom": 178}]}, {"point": "saddle 6", "what": "Between the two ends of its descents, H30 moves from O18 to O12, H36 moves from O16 to O17 and H37 moves from O17 to O18.", "unstable_mode_per_cm": "318i", "that_mode_mostly_changes": ["O18–H30", "O12–H30"], "free_energy_at_25_C_kJ_per_mol": {"ωB97M-V": 8.7, "PBE0-D3(BJ)": 15.6, "r²SCAN-D4": 6.1, "LC-ωPBE-D3(BJ)": -1.3, "ωB97M-V in C-PCM": 20.0}, "energy_without_thermal_terms_by_ωB97M-V_kJ_per_mol": -64.9, "note": "By ωB97M-V, with the thermal terms, it lies under a neighbouring minimum, and so is no barrier from that side.", "centre": "Si2", "centre's_charge": 1.86, "centre's_neighbours": [{"atoms": "Si2–N10", "group": "NH₂(Si), which leaves", "length_ang": 1.929, "bond_order": 0.47, "charge": -0.94, "hydrogen_bonds_accepted": 0}, {"atoms": "Si2–F1", "group": "F", "length_ang": 1.68, "bond_order": 0.53, "charge": -0.63, "hydrogen_bonds_accepted": 0, "angle_from_the_leaving_atom": 90}, {"atoms": "Si2–F3", "group": "F", "length_ang": 1.679, "bond_order": 0.53, "charge": -0.63, "hydrogen_bonds_accepted": 0, "angle_from_the_leaving_atom": 89}, {"atoms": "Si2–N4", "group": "NH₂(Si)", "length_ang": 1.919, "bond_order": 0.48, "charge": -0.96, "hydrogen_bonds_accepted": 0, "angle_from_the_leaving_atom": 94}, {"atoms": "Si2–O11", "group": "OH", "length_ang": 1.728, "bond_order": 0.57, "charge": -0.88, "hydrogen_bonds_accepted": 0, "angle_from_the_leaving_atom": 90}, {"atoms": "Si2–O12", "group": "OH(P)", "length_ang": 1.887, "bond_order": 0.42, "charge": -0.84, "hydrogen_bonds_accepted": 0, "angle_from_the_leaving_atom": 178}], "other_changing_bonds": [{"atoms": "O12–H30", "length_ang": 1.14, "bond_order": 0.48}, {"atoms": "O17–H37", "length_ang": 1.64, "bond_order": 0.14}, {"atoms": "O18–H30", "length_ang": 1.29, "bond_order": 0.35}]}, {"point": "intermediate 6", "what": "an adduct", "molecules": "Si₄H₁₅PN₄O₅F₂ + 3 H₂O", "free_energy_at_25_C_kJ_per_mol": {"ωB97M-V": 12.0, "PBE0-D3(BJ)": 20.2, "r²SCAN-D4": 11.8, "LC-ωPBE-D3(BJ)": 3.3, "ωB97M-V in C-PCM": 21.3}, "energy_without_thermal_terms_by_ωB97M-V_kJ_per_mol": -65.7, "centre": "Si2", "centre's_charge": 1.87, "centre's_neighbours": [{"atoms": "Si2–N10", "group": "NH₂(Si), which leaves", "length_ang": 1.921, "bond_order": 0.48, "charge": -0.94, "hydrogen_bonds_accepted": 0}, {"atoms": "Si2–F1", "group": "F", "length_ang": 1.678, "bond_order": 0.54, "charge": -0.63, "hydrogen_bonds_accepted": 0, "angle_from_the_leaving_atom": 91}, {"atoms": "Si2–F3", "group": "F", "length_ang": 1.677, "bond_order": 0.53, "charge": -0.63, "hydrogen_bonds_accepted": 0, "angle_from_the_leaving_atom": 90}, {"atoms": "Si2–N4", "group": "NH₂(Si)", "length_ang": 1.916, "bond_order": 0.48, "charge": -0.96, "hydrogen_bonds_accepted": 0, "angle_from_the_leaving_atom": 94}, {"atoms": "Si2–O11", "group": "OH", "length_ang": 1.724, "bond_order": 0.57, "charge": -0.88, "hydrogen_bonds_accepted": 0, "angle_from_the_leaving_atom": 91}, {"atoms": "Si2–O12", "group": "OH(P)", "length_ang": 1.911, "bond_order": 0.4, "charge": -0.82, "hydrogen_bonds_accepted": 0, "angle_from_the_leaving_atom": 178}]}, {"point": "saddle 7", "what": "Between the two ends of its descents, Si2–O12 breaks.", "unstable_mode_per_cm": "41i", "that_mode_mostly_changes": ["Si2–O12"], "free_energy_at_25_C_kJ_per_mol": {"ωB97M-V": 37.9, "PBE0-D3(BJ)": 44.2, "r²SCAN-D4": 39.7, "LC-ωPBE-D3(BJ)": 31.5, "ωB97M-V in C-PCM": 53.1}, "energy_without_thermal_terms_by_ωB97M-V_kJ_per_mol": -38.3, "centre": "Si2", "centre's_charge": 1.91, "centre's_neighbours": [{"atoms": "Si2–N10", "group": "NH₂(Si), which leaves", "length_ang": 1.85, "bond_order": 0.56, "charge": -0.96, "hydrogen_bonds_accepted": 0}, {"atoms": "Si2–F1", "group": "F", "length_ang": 1.673, "bond_order": 0.56, "charge": -0.62, "hydrogen_bonds_accepted": 0, "angle_from_the_leaving_atom": 88}, {"atoms": "Si2–F3", "group": "F", "length_ang": 1.64, "bond_order": 0.6, "charge": -0.59, "hydrogen_bonds_accepted": 0, "angle_from_the_leaving_atom": 141}, {"atoms": "Si2–N4", "group": "NH₂(Si)", "length_ang": 1.92, "bond_order": 0.49, "charge": -0.95, "hydrogen_bonds_accepted": 0, "angle_from_the_leaving_atom": 91}, {"atoms": "Si2–O11", "group": "OH", "length_ang": 1.653, "bond_order": 0.69, "charge": -0.88, "hydrogen_bonds_accepted": 0, "angle_from_the_leaving_atom": 106}, {"atoms": "Si2–O12", "group": "OH(P)", "length_ang": 2.861, "bond_order": 0.06, "charge": -0.88, "hydrogen_bonds_accepted": 0, "angle_from_the_leaving_atom": 72}], "other_imaginary_modes_counted_as_real_per_cm": ["52i"]}, {"point": "intermediate 7", "what": "an adduct", "molecules": "Si₄H₁₃N₄OF₂⁺ + H₂PO₄⁻ + 3 H₂O", "free_energy_at_25_C_kJ_per_mol": {"ωB97M-V": 9.5, "PBE0-D3(BJ)": 6.5, "r²SCAN-D4": 2.7, "LC-ωPBE-D3(BJ)": 1.1, "ωB97M-V in C-PCM": 16.6}, "energy_without_thermal_terms_by_ωB97M-V_kJ_per_mol": -72.7, "centre": "Si2", "centre's_charge": 1.93, "centre's_neighbours": [{"atoms": "Si2–N10", "group": "NH₂(Si), which leaves", "length_ang": 1.836, "bond_order": 0.58, "charge": -0.98, "hydrogen_bonds_accepted": 0}, {"atoms": "Si2–F1", "group": "F", "length_ang": 1.672, "bond_order": 0.53, "charge": -0.63, "hydrogen_bonds_accepted": 0, "angle_from_the_leaving_atom": 90}, {"atoms": "Si2–F3", "group": "F", "length_ang": 1.72, "bond_order": 0.46, "charge": -0.6, "hydrogen_bonds_accepted": 0, "angle_from_the_leaving_atom": 88}, {"atoms": "Si2–N4", "group": "NH₂(Si)", "length_ang": 1.838, "bond_order": 0.58, "charge": -0.98, "hydrogen_bonds_accepted": 0, "angle_from_the_leaving_atom": 117}, {"atoms": "Si2–O17", "group": "OH", "length_ang": 1.644, "bond_order": 0.8, "charge": -0.89, "hydrogen_bonds_accepted": 0, "angle_from_the_leaving_atom": 122}]}, {"point": "saddle 8", "what": "Between the two ends of its descents, H20 moves from N4 to O16.", "unstable_mode_per_cm": "967i", "that_mode_mostly_changes": ["N4–H20", "O16–H20"], "free_energy_at_25_C_kJ_per_mol": {"ωB97M-V": 14.1, "PBE0-D3(BJ)": 7.9, "r²SCAN-D4": 1.2, "LC-ωPBE-D3(BJ)": 4.7, "ωB97M-V in C-PCM": 17.6}, "energy_without_thermal_terms_by_ωB97M-V_kJ_per_mol": -58.5, "centre": "Si2", "centre's_charge": 1.91, "centre's_neighbours": [{"atoms": "Si2–N10", "group": "NH₂(Si), which leaves", "length_ang": 1.849, "bond_order": 0.56, "charge": -0.97, "hydrogen_bonds_accepted": 0}, {"atoms": "Si2–F1", "group": "F", "length_ang": 1.68, "bond_order": 0.52, "charge": -0.64, "hydrogen_bonds_accepted": 0, "angle_from_the_leaving_atom": 89}, {"atoms": "Si2–F3", "group": "F", "length_ang": 1.738, "bond_order": 0.44, "charge": -0.61, "hydrogen_bonds_accepted": 0, "angle_from_the_leaving_atom": 87}, {"atoms": "Si2–N4", "group": "NH(Si)", "length_ang": 1.784, "bond_order": 0.66, "charge": -1.09, "hydrogen_bonds_accepted": 1, "angle_from_the_leaving_atom": 117}, {"atoms": "Si2–O17", "group": "OH", "length_ang": 1.652, "bond_order": 0.78, "charge": -0.89, "hydrogen_bonds_accepted": 0, "angle_from_the_leaving_atom": 119}], "other_changing_bonds": [{"atoms": "N4–H20", "length_ang": 1.328, "bond_order": 0.38}, {"atoms": "O16–H20", "length_ang": 1.188, "bond_order": 0.45}]}, {"point": "intermediate 8", "what": "an adduct", "molecules": "Si₄H₁₂N₄OF₂ + H₃PO₄ + 3 H₂O", "free_energy_at_25_C_kJ_per_mol": {"ωB97M-V": -0.9, "PBE0-D3(BJ)": -0.6, "r²SCAN-D4": -6.9, "LC-ωPBE-D3(BJ)": -4.6, "ωB97M-V in C-PCM": 3.9}, "energy_without_thermal_terms_by_ωB97M-V_kJ_per_mol": -75.9, "note": "It's the same molecule as intermediate 11, but for its conformer and any protons away from the centre, with a like group named as the one that leaves. So no saddle need be crossed between them.", "centre": "Si2", "centre's_charge": 1.89, "centre's_neighbours": [{"atoms": "Si2–N10", "group": "NH₂(Si), which leaves", "length_ang": 1.862, "bond_order": 0.53, "charge": -0.97, "hydrogen_bonds_accepted": 0}, {"atoms": "Si2–F1", "group": "F", "length_ang": 1.723, "bond_order": 0.46, "charge": -0.62, "hydrogen_bonds_accepted": 0, "angle_from_the_leaving_atom": 88}, {"atoms": "Si2–F3", "group": "F", "length_ang": 1.714, "bond_order": 0.48, "charge": -0.61, "hydrogen_bonds_accepted": 1, "angle_from_the_leaving_atom": 88}, {"atoms": "Si2–N4", "group": "NH(Si)", "length_ang": 1.708, "bond_order": 0.82, "charge": -1.18, "hydrogen_bonds_accepted": 0, "angle_from_the_leaving_atom": 122}, {"atoms": "Si2–O17", "group": "OH", "length_ang": 1.681, "bond_order": 0.68, "charge": -0.84, "hydrogen_bonds_accepted": 1, "angle_from_the_leaving_atom": 112}]}, {"point": "saddle 9", "what": "Between the two ends of its descents, Si2–N10 breaks.", "unstable_mode_per_cm": "154i", "that_mode_mostly_changes": ["Si2–N10"], "free_energy_at_25_C_kJ_per_mol": {"ωB97M-V": 22.8, "PBE0-D3(BJ)": 18.7, "r²SCAN-D4": 13.3, "LC-ωPBE-D3(BJ)": 20.0, "ωB97M-V in C-PCM": 21.8}, "energy_without_thermal_terms_by_ωB97M-V_kJ_per_mol": -51.3, "centre": "Si2", "centre's_charge": 1.95, "centre's_neighbours": [{"atoms": "Si2–N10", "group": "NH₂(Si), which leaves", "length_ang": 2.455, "bond_order": 0.21, "charge": -0.99, "hydrogen_bonds_accepted": 0}, {"atoms": "Si2–F1", "group": "F", "length_ang": 1.614, "bond_order": 0.62, "charge": -0.58, "hydrogen_bonds_accepted": 0, "angle_from_the_leaving_atom": 79}, {"atoms": "Si2–F3", "group": "F", "length_ang": 1.643, "bond_order": 0.57, "charge": -0.61, "hydrogen_bonds_accepted": 0, "angle_from_the_leaving_atom": 175}, {"atoms": "Si2–N4", "group": "NH(Si)", "length_ang": 1.706, "bond_order": 0.78, "charge": -1.19, "hydrogen_bonds_accepted": 0, "angle_from_the_leaving_atom": 85}, {"atoms": "Si2–O19", "group": "OH", "length_ang": 1.634, "bond_order": 0.75, "charge": -0.87, "hydrogen_bonds_accepted": 1, "angle_from_the_leaving_atom": 83}]}, {"point": "the products' complex", "molecules": "Si₄H₁₅N₄O₂F₂⁺ + H₂PO₄⁻ + 2 H₂O", "free_energy_at_25_C_kJ_per_mol": {"ωB97M-V": -37.3, "PBE0-D3(BJ)": -37.5, "r²SCAN-D4": -43.3, "LC-ωPBE-D3(BJ)": -43.2, "ωB97M-V in C-PCM": -25.1}, "energy_without_thermal_terms_by_ωB97M-V_kJ_per_mol": -127.5, "centre": "Si2", "centre's_charge": 1.96, "centre's_neighbours": [{"atoms": "Si2–N10", "group": "NH₃(Si), which leaves", "length_ang": 4.066, "bond_order": 0, "charge": -0.81, "hydrogen_bonds_accepted": 0}, {"atoms": "Si2–F1", "group": "F", "length_ang": 1.642, "bond_order": 0.58, "charge": -0.6, "hydrogen_bonds_accepted": 0}, {"atoms": "Si2–F3", "group": "F", "length_ang": 1.691, "bond_order": 0.54, "charge": -0.63, "hydrogen_bonds_accepted": 0}, {"atoms": "Si2–N4", "group": "NH₂(Si)", "length_ang": 1.939, "bond_order": 0.45, "charge": -0.94, "hydrogen_bonds_accepted": 0}, {"atoms": "Si2–O18", "group": "OH", "length_ang": 1.663, "bond_order": 0.71, "charge": -0.88, "hydrogen_bonds_accepted": 1}, {"atoms": "Si2–O19", "group": "OH", "length_ang": 1.667, "bond_order": 0.7, "charge": -0.89, "hydrogen_bonds_accepted": 1}]}], "barrier": {"at_25_C_kJ_per_mol": {"ωB97M-V": 80.3, "PBE0-D3(BJ)": 73.2, "r²SCAN-D4": 76.0, "LC-ωPBE-D3(BJ)": 79.0, "ωB97M-V in C-PCM": 92.9}, "range_over_the_methods_kJ_per_mol": 19.7, "that_range_as_percent_of_ωB97M-V's_barrier": 25, "by_ωB97M-V_it_runs": "from intermediate 5 to saddle 7", "its_parts_by_ωB97M-V_kJ_per_mol": {"energy_in_a_vacuum": 115.9, "the_continuum": -31.1, "zero_point_energy": -3.4, "thermal_enthalpy": 0.5, "minus_T_times_entropy": -1.6}, "the_same_rise_by_the_structures'_B3LYP-D4_kJ_per_mol": 68.2}, "rates": [{"celsius": 25, "barrier_by_ωB97M-V_kJ_per_mol": 80.3, "log10_of_the_rate_per_second_with_1_mol_per_L_of_etchant": {"ωB97M-V": -1.3, "PBE0-D3(BJ)": 0.0, "r²SCAN-D4": -0.5, "LC-ωPBE-D3(BJ)": -1.0, "ωB97M-V in C-PCM": -3.5}, "log10_of_the_dilute_rate_constant_from_the_separate_reactants_by_ωB97M-V_L_per_mol_s": 6.2}, {"celsius": 80, "barrier_by_ωB97M-V_kJ_per_mol": 80.4, "log10_of_the_rate_per_second_with_1_mol_per_L_of_etchant": {"ωB97M-V": 1.0, "PBE0-D3(BJ)": 2.0, "r²SCAN-D4": 1.6, "LC-ωPBE-D3(BJ)": 1.2, "ωB97M-V in C-PCM": -0.9}}, {"celsius": 160, "barrier_by_ωB97M-V_kJ_per_mol": 80.8, "log10_of_the_rate_per_second_with_1_mol_per_L_of_etchant": {"ωB97M-V": 3.2, "PBE0-D3(BJ)": 4.1, "r²SCAN-D4": 3.7, "LC-ωPBE-D3(BJ)": 3.4, "ωB97M-V in C-PCM": 1.7}}], "another_path": {"mechanism": "associative: the centre takes a new group, and the bond breaks afterwards", "points": ["the reactants' complex", {"point": "saddle 10", "what": "Between the two ends of its descents, Si2–O19 forms.", "unstable_mode_per_cm": "34i", "that_mode_mostly_changes": ["Si2–O19"], "free_energy_at_25_C_kJ_per_mol": {"ωB97M-V": 47.0, "PBE0-D3(BJ)": 42.0, "r²SCAN-D4": 43.0, "LC-ωPBE-D3(BJ)": 43.0, "ωB97M-V in C-PCM": 51.4}, "energy_without_thermal_terms_by_ωB97M-V_kJ_per_mol": -19.1, "centre": "Si2", "centre's_charge": 1.95, "centre's_neighbours": [{"atoms": "Si2–N10", "group": "NH(Si), which leaves", "length_ang": 1.7, "bond_order": 0.78, "charge": -1.19, "hydrogen_bonds_accepted": 0}, {"atoms": "Si2–F1", "group": "F", "length_ang": 1.622, "bond_order": 0.6, "charge": -0.59, "hydrogen_bonds_accepted": 0, "angle_from_the_leaving_atom": 103}, {"atoms": "Si2–F3", "group": "F", "length_ang": 1.602, "bond_order": 0.65, "charge": -0.57, "hydrogen_bonds_accepted": 0, "angle_from_the_leaving_atom": 115}, {"atoms": "Si2–N4", "group": "NH(Si)", "length_ang": 1.687, "bond_order": 0.82, "charge": -1.22, "hydrogen_bonds_accepted": 0, "angle_from_the_leaving_atom": 116}, {"atoms": "Si2–O19", "group": "OH₂", "length_ang": 3.055, "bond_order": 0.04, "charge": -0.81, "hydrogen_bonds_accepted": 0, "angle_from_the_leaving_atom": 78}]}, {"point": "intermediate 9", "what": "an adduct", "molecules": "Si₄H₁₃N₄OF₂⁺ + H₂PO₄⁻ + 3 H₂O", "free_energy_at_25_C_kJ_per_mol": {"ωB97M-V": 35.6, "PBE0-D3(BJ)": 34.2, "r²SCAN-D4": 30.4, "LC-ωPBE-D3(BJ)": 31.0, "ωB97M-V in C-PCM": 46.5}, "energy_without_thermal_terms_by_ωB97M-V_kJ_per_mol": -46.1, "centre": "Si2", "centre's_charge": 1.89, "centre's_neighbours": [{"atoms": "Si2–N10", "group": "NH(Si), which leaves", "length_ang": 1.73, "bond_order": 0.73, "charge": -1.18, "hydrogen_bonds_accepted": 0}, {"atoms": "Si2–F1", "group": "F", "length_ang": 1.707, "bond_order": 0.48, "charge": -0.61, "hydrogen_bonds_accepted": 0, "angle_from_the_leaving_atom": 91}, {"atoms": "Si2–F3", "group": "F", "length_ang": 1.635, "bond_order": 0.6, "charge": -0.6, "hydrogen_bonds_accepted": 0, "angle_from_the_leaving_atom": 116}, {"atoms": "Si2–N4", "group": "NH(Si)", "length_ang": 1.713, "bond_order": 0.78, "charge": -1.19, "hydrogen_bonds_accepted": 0, "angle_from_the_leaving_atom": 124}, {"atoms": "Si2–O19", "group": "OH₂", "length_ang": 1.926, "bond_order": 0.39, "charge": -0.71, "hydrogen_bonds_accepted": 0, "angle_from_the_leaving_atom": 91}]}, {"point": "saddle 11", "what": "Between the two ends of its descents, H32 moves from O17 to O12 and H39 moves from O19 to O17.", "unstable_mode_per_cm": "284i", "that_mode_mostly_changes": ["O12–H32", "O19–H39", "O17–H32"], "free_energy_at_25_C_kJ_per_mol": {"ωB97M-V": 39.9, "PBE0-D3(BJ)": 35.6, "r²SCAN-D4": 28.6, "LC-ωPBE-D3(BJ)": 32.0, "ωB97M-V in C-PCM": 52.6}, "energy_without_thermal_terms_by_ωB97M-V_kJ_per_mol": -31.0, "centre": "Si2", "centre's_charge": 1.87, "centre's_neighbours": [{"atoms": "Si2–N10", "group": "NH(Si), which leaves", "length_ang": 1.741, "bond_order": 0.71, "charge": -1.18, "hydrogen_bonds_accepted": 0}, {"atoms": "Si2–F1", "group": "F", "length_ang": 1.76, "bond_order": 0.43, "charge": -0.62, "hydrogen_bonds_accepted": 0, "angle_from_the_leaving_atom": 87}, {"atoms": "Si2–F3", "group": "F", "length_ang": 1.651, "bond_order": 0.58, "charge": -0.61, "hydrogen_bonds_accepted": 0, "angle_from_the_leaving_atom": 118}, {"atoms": "Si2–N4", "group": "NH(Si)", "length_ang": 1.728, "bond_order": 0.76, "charge": -1.19, "hydrogen_bonds_accepted": 0, "angle_from_the_leaving_atom": 125}, {"atoms": "Si2–O19", "group": "OH", "length_ang": 1.79, "bond_order": 0.52, "charge": -0.84, "hydrogen_bonds_accepted": 1, "angle_from_the_leaving_atom": 90}], "other_changing_bonds": [{"atoms": "O12–H32", "length_ang": 1.311, "bond_order": 0.32}, {"atoms": "O17–H32", "length_ang": 1.116, "bond_order": 0.51}, {"atoms": "O17–H39", "length_ang": 1.088, "bond_order": 0.55}, {"atoms": "O19–H39", "length_ang": 1.372, "bond_order": 0.28}]}, {"point": "intermediate 10", "what": "an adduct", "molecules": "Si₄H₁₂N₄OF₂ + H₃PO₄ + 3 H₂O", "free_energy_at_25_C_kJ_per_mol": {"ωB97M-V": 30.1, "PBE0-D3(BJ)": 30.3, "r²SCAN-D4": 25.7, "LC-ωPBE-D3(BJ)": 23.6, "ωB97M-V in C-PCM": 42.6}, "energy_without_thermal_terms_by_ωB97M-V_kJ_per_mol": -48.3, "centre": "Si2", "centre's_charge": 1.87, "centre's_neighbours": [{"atoms": "Si2–N10", "group": "NH(Si), which leaves", "length_ang": 1.768, "bond_order": 0.67, "charge": -1.16, "hydrogen_bonds_accepted": 1}, {"atoms": "Si2–F1", "group": "F", "length_ang": 1.695, "bond_order": 0.5, "charge": -0.65, "hydrogen_bonds_accepted": 0, "angle_from_the_leaving_atom": 93}, {"atoms": "Si2–F3", "group": "F", "length_ang": 1.802, "bond_order": 0.38, "charge": -0.62, "hydrogen_bonds_accepted": 0, "angle_from_the_leaving_atom": 88}, {"atoms": "Si2–N4", "group": "NH(Si)", "length_ang": 1.742, "bond_order": 0.71, "charge": -1.17, "hydrogen_bonds_accepted": 0, "angle_from_the_leaving_atom": 120}, {"atoms": "Si2–O17", "group": "OH", "length_ang": 1.673, "bond_order": 0.72, "charge": -0.91, "hydrogen_bonds_accepted": 0, "angle_from_the_leaving_atom": 119}]}, {"point": "saddle 12", "what": "Between the two ends of its descents, H33 moves from O14 to N10.", "unstable_mode_per_cm": "701i", "that_mode_mostly_changes": ["N10–H33", "O14–H33"], "free_energy_at_25_C_kJ_per_mol": {"ωB97M-V": 31.2, "PBE0-D3(BJ)": 28.3, "r²SCAN-D4": 22.3, "LC-ωPBE-D3(BJ)": 22.5, "ωB97M-V in C-PCM": 43.8}, "energy_without_thermal_terms_by_ωB97M-V_kJ_per_mol": -42.5, "centre": "Si2", "centre's_charge": 1.88, "centre's_neighbours": [{"atoms": "Si2–N10", "group": "NH(Si), which leaves", "length_ang": 1.792, "bond_order": 0.62, "charge": -1.11, "hydrogen_bonds_accepted": 1}, {"atoms": "Si2–F1", "group": "F", "length_ang": 1.69, "bond_order": 0.51, "charge": -0.65, "hydrogen_bonds_accepted": 0, "angle_from_the_leaving_atom": 92}, {"atoms": "Si2–F3", "group": "F", "length_ang": 1.792, "bond_order": 0.39, "charge": -0.62, "hydrogen_bonds_accepted": 0, "angle_from_the_leaving_atom": 88}, {"atoms": "Si2–N4", "group": "NH(Si)", "length_ang": 1.737, "bond_order": 0.73, "charge": -1.17, "hydrogen_bonds_accepted": 0, "angle_from_the_leaving_atom": 118}, {"atoms": "Si2–O17", "group": "OH", "length_ang": 1.669, "bond_order": 0.73, "charge": -0.91, "hydrogen_bonds_accepted": 0, "angle_from_the_leaving_atom": 118}], "other_changing_bonds": [{"atoms": "N10–H33", "length_ang": 1.394, "bond_order": 0.33}, {"atoms": "O14–H33", "length_ang": 1.142, "bond_order": 0.49}]}, "intermediate 8", "saddle 9", "the products' complex"], "barrier_at_25_C_kJ_per_mol": {"ωB97M-V": 47.0, "PBE0-D3(BJ)": 42.0, "r²SCAN-D4": 43.0, "LC-ωPBE-D3(BJ)": 43.0, "ωB97M-V in C-PCM": 52.6}}, "other_minima": [{"point": "intermediate 11", "what": "an adduct", "molecules": "Si₄H₁₃N₄OF₂⁺ + H₂PO₄⁻ + 3 H₂O", "energy_without_thermal_terms_by_ωB97M-V_kJ_per_mol": -70.7, "note": "It's the same molecule as intermediate 8, but for its conformer and any protons away from the centre, with a like group named as the one that leaves. So no saddle need be crossed between them.", "centre": "Si2", "centre's_charge": 1.9, "centre's_neighbours": [{"atoms": "Si2–N10", "group": "NH(Si), which leaves", "length_ang": 1.728, "bond_order": 0.75, "charge": -1.18, "hydrogen_bonds_accepted": 0}, {"atoms": "Si2–F1", "group": "F", "length_ang": 1.771, "bond_order": 0.41, "charge": -0.62, "hydrogen_bonds_accepted": 0, "angle_from_the_leaving_atom": 87}, {"atoms": "Si2–F3", "group": "F", "length_ang": 1.684, "bond_order": 0.51, "charge": -0.64, "hydrogen_bonds_accepted": 0, "angle_from_the_leaving_atom": 93}, {"atoms": "Si2–N4", "group": "NH₂(Si)", "length_ang": 1.841, "bond_order": 0.54, "charge": -0.98, "hydrogen_bonds_accepted": 0, "angle_from_the_leaving_atom": 117}, {"atoms": "Si2–O17", "group": "OH", "length_ang": 1.659, "bond_order": 0.75, "charge": -0.9, "hydrogen_bonds_accepted": 0, "angle_from_the_leaving_atom": 127}]}], "net_reaction": {"about": "That bond's reaction with the neutral reagent, between separate molecules in the continuum with no explicit water, each at 1 mol/L but for water, which is pure. Against eight measured equilibria, ωB97M-V's net reactions are 28 kJ/mol (109%) too favourable for the four in which HF replaces a borate's OH, and 6 (47%) off on average for the rest.", "smiles": "F[Si]1(F)N[SiH2]N[SiH2]N[SiH2]N1 + O >> N[SiH2]N[SiH2]N[SiH2]N[Si](O)(F)F", "free_energy_at_25_C_kJ_per_mol": {"ωB97M-V": -18.0, "PBE0-D3(BJ)": -22.9, "r²SCAN-D4": -28.4, "LC-ωPBE-D3(BJ)": -18.3, "CCSD(T)": -15.2, "ωB97M-V in C-PCM": -20.2}, "energy_without_thermal_terms_by_ωB97M-V_kJ_per_mol": -51.7}, "other_saddles_or_held_points": {"about": "These are the structures' own B3LYP-D4 energies, with no thermal terms, above the reactants' complex. None is on the paths above.", "list": [{"between": ["intermediate 3", "an adduct"], "is_a_saddle": true, "energy_kJ_per_mol": -3.5, "changing_bonds_ang": ["O–H 1.46", "O–H 1.25", "O–H 1.05", "O–H 1.17"]}, {"between": ["intermediate 11", "an adduct"], "is_a_saddle": true, "energy_kJ_per_mol": 6.4, "changing_bonds_ang": ["O–H 1.23", "O–H 1.18"]}, {"between": ["the products' complex", "an adduct"], "is_a_saddle": true, "energy_kJ_per_mol": 7.9, "changing_bonds_ang": ["Si–N 2.88", "O–H 1.50", "O–H 1.03"]}, {"between": ["intermediate 7", "intermediate 5"], "is_a_saddle": true, "energy_kJ_per_mol": 9.6, "changing_bonds_ang": ["Si–O 2.65"]}, {"between": ["intermediate 7", "an adduct"], "is_a_saddle": true, "energy_kJ_per_mol": 9.8, "changing_bonds_ang": ["Si–O 3.12"]}, {"between": ["intermediate 5", "an adduct"], "is_a_saddle": true, "energy_kJ_per_mol": 12.1, "changing_bonds_ang": ["Si–O 3.12"]}, {"between": ["intermediate 1", "a side reaction's product"], "is_a_saddle": true, "energy_kJ_per_mol": 12.1, "changing_bonds_ang": ["Si–O 2.38", "Si–O 2.55"]}, {"between": ["intermediate 2", "an adduct"], "is_a_saddle": true, "energy_kJ_per_mol": 15.9, "changing_bonds_ang": ["N–H 1.36", "O–H 1.48", "O–H 1.04", "O–H 1.17"]}, {"between": ["intermediate 9", "an adduct"], "is_a_saddle": true, "energy_kJ_per_mol": 41.5, "changing_bonds_ang": ["N–H 1.41", "O–H 1.14"]}, {"between": ["intermediate 8", "an adduct"], "is_a_saddle": true, "energy_kJ_per_mol": 42.2, "changing_bonds_ang": ["Si–O 2.84"]}, {"between": ["the reactants' complex", "an adduct"], "is_a_saddle": true, "energy_kJ_per_mol": 43.9, "changing_bonds_ang": ["Si–O 3.06"]}]}, "starts_in_the_search": 27197, "series": ["SiF₂ in a ring of NH and SiH₂, in which what changes is the ring's size", "SiF₂–NH in the ring SiF₂NH(SiH₂NH)₃ with each etchant"], "structures_ang": {"the separate cluster": ["F -1.476 -1.004 3.142", "Si -0.852 -0.326 1.822", "F -0.128 0.993 2.407", "N -2.122 0.031 0.770", "Si -1.997 0.249 -0.961", "N -0.626 1.196 -1.399", "Si 0.974 0.657 -1.783", "N 2.037 0.453 -0.430", "Si 2.022 -0.828 0.722", "N 0.377 -1.250 1.121", "H -3.028 0.258 1.185", "H -1.827 -1.055 -1.640", "H -3.265 0.894 -1.367", "H -0.692 2.186 -1.148", "H 1.612 1.648 -2.679", "H 0.802 -0.659 -2.440", "H 2.698 1.211 -0.256", "H 2.790 -0.371 1.902", "H 2.599 -2.091 0.201", "H 0.103 -2.193 0.833"], "the reactants' complex": ["F -2.334 2.767 -3.232", "Si -2.383 1.582 -2.145", "F -3.836 0.929 -2.362", "N -2.349 2.171 -0.549", "Si -0.971 2.794 0.359", "N 0.382 1.749 0.243", "Si 1.759 1.822 -0.781", "N 1.628 0.642 -2.083", "Si 0.375 0.687 -3.309", "N -1.151 0.494 -2.515", "O 2.401 -4.141 2.022", "O -1.159 -1.784 -0.359", "P 0.270 -1.986 0.232", "O 0.344 -3.488 0.645", "O 1.270 -1.864 -0.978", "O 0.594 -1.022 1.332", "O -2.829 -0.409 0.949", "O 2.757 -1.602 2.914", "O -1.264 -0.182 3.156", "H -3.233 2.596 -0.247", "H -1.455 2.918 1.751", "H -0.555 4.116 -0.165", "H 0.300 0.857 0.749", "H 1.826 3.203 -1.315", "H 3.006 1.476 -0.063", "H 2.547 0.409 -2.478", "H 0.326 1.977 -4.033", "H 0.660 -0.426 -4.240", "H -1.197 -0.358 -1.939", "H 3.156 -4.406 1.473", "H 2.650 -3.262 2.414", "H -1.848 -1.236 0.204", "H 1.183 -3.775 1.169", "H 1.406 -0.930 -1.343", "H -1.068 0.741 3.377", "H -2.787 0.466 0.508", "H 2.511 -1.480 3.843", "H 1.972 -1.302 2.395", "H -2.382 -0.269 1.824", "H -0.520 -0.472 2.575"], "saddle 1": ["F -2.172 -0.185 -1.239", "Si -0.680 0.416 -1.091", "F -0.647 1.200 -2.533", "N 0.572 -0.721 -1.356", "Si 1.801 -0.685 -2.589", "N 2.843 0.677 -2.379", "Si 2.878 1.914 -1.169", "N 1.656 3.131 -1.309", "Si 0.176 3.302 -0.440", "N -0.525 1.756 -0.037", "O -3.242 1.803 1.159", "O -3.321 -0.767 1.466", "P -1.937 -1.484 1.564", "O -1.745 -1.757 3.087", "O -2.114 -2.887 0.895", "O -0.814 -0.693 0.956", "O -1.078 -3.205 -1.452", "O 1.684 -0.831 2.134", "O 0.552 -2.590 3.848", "H -0.521 -2.410 -1.604", "H 1.174 -0.653 -3.931", "H 2.546 -1.962 -2.453", "H 3.522 0.814 -3.132", "H 2.682 1.314 0.169", "H 4.214 2.544 -1.287", "H 1.751 3.756 -2.112", "H -0.732 4.112 -1.283", "H 0.343 3.967 0.877", "H -2.407 1.967 0.667", "H -3.303 0.249 1.358", "H 0.861 -1.219 -0.514", "H -1.739 -2.995 -0.050", "H -0.839 -2.148 3.382", "H -3.949 2.110 0.570", "H 0.806 -0.677 1.716", "H -1.739 -3.190 -2.163", "H -0.382 1.485 0.937", "H 1.953 0.029 2.490", "H 1.113 -1.994 3.286", "H 0.760 -3.493 3.562"], "intermediate 1": ["F 0.410 -1.179 -2.185", "Si 0.980 0.240 -1.516", "F 2.032 0.388 -2.850", "N 2.315 0.214 -0.404", "Si 2.288 0.148 1.294", "N 1.193 1.415 2.054", "Si 0.917 3.043 1.241", "N -0.594 3.080 0.468", "Si -1.086 2.594 -1.132", "N 0.137 1.689 -1.925", "O -2.598 -4.240 -2.284", "O -0.729 -2.247 0.995", "P -1.163 -0.747 0.781", "O -2.544 -0.750 0.029", "O -1.289 -0.079 2.108", "O -0.117 -0.040 -0.099", "O -0.154 -3.695 -1.069", "O -2.426 -1.473 -2.456", "O 2.209 1.884 4.660", "H 3.224 0.422 -0.817", "H 1.797 -1.106 1.889", "H 3.632 0.488 1.804", "H 1.557 1.586 3.025", "H 2.041 3.211 0.307", "H 0.962 3.996 2.365", "H -1.374 3.328 1.084", "H -1.321 3.783 -1.992", "H -2.378 1.889 -0.977", "H 0.516 2.153 -2.750", "H -3.299 -4.599 -1.715", "H -0.995 -3.965 -1.505", "H 0.253 0.972 2.194", "H -1.474 -1.354 -2.621", "H 3.177 1.832 4.682", "H 0.204 -2.991 -1.639", "H -0.533 -2.815 0.172", "H -2.520 -1.040 -0.950", "H -2.555 -2.450 -2.466", "H 1.915 1.202 5.285", "H -2.615 -4.786 -3.086"], "saddle 2": ["F -2.283 0.910 -0.898", "Si -0.943 0.011 -1.167", "F -1.922 -1.119 -2.018", "N 0.128 0.186 -2.511", "Si 1.337 1.381 -2.671", "N 2.738 1.084 -1.506", "Si 3.255 -0.672 -1.250", "N 2.279 -1.409 -0.075", "Si 0.805 -2.290 -0.218", "N -0.553 -1.194 0.103", "O -3.310 -0.535 1.927", "O 1.932 2.067 1.062", "P 0.503 1.638 1.081", "O -0.398 2.800 1.636", "O 0.198 0.362 1.933", "O 0.039 1.280 -0.362", "O -4.093 -1.798 -0.417", "O -2.874 2.155 2.039", "O 2.543 -0.884 2.875", "H -0.040 -0.402 -3.327", "H 0.953 2.783 -2.451", "H 1.983 1.205 -3.988", "H 3.552 1.618 -1.851", "H 4.656 -0.554 -0.811", "H 3.093 -1.295 -2.574", "H 2.553 -1.221 0.903", "H 0.731 -3.344 0.813", "H 0.726 -2.851 -1.582", "H -1.384 -1.738 0.362", "H -3.616 -0.956 1.087", "H -3.964 -0.799 2.592", "H 2.525 1.506 -0.565", "H -3.173 2.415 2.923", "H -0.180 -0.439 1.216", "H -3.418 -1.598 -1.097", "H -4.919 -1.437 -0.772", "H -1.371 2.542 1.805", "H -3.039 1.177 1.983", "H 1.728 -0.367 2.701", "H 3.220 -0.217 3.068"], "intermediate 2": ["F -2.472 0.896 -0.851", "Si -1.115 0.049 -1.239", "F -2.064 -1.002 -2.164", "N -0.063 0.369 -2.568", "Si 1.181 1.539 -2.604", "N 2.583 1.024 -1.528", "Si 3.035 -0.761 -1.526", "N 2.057 -1.621 -0.432", "Si 0.587 -2.471 -0.642", "N -0.755 -1.361 -0.110", "O -2.517 -0.174 2.791", "O 1.892 1.771 1.028", "P 0.439 1.414 1.166", "O -0.328 2.706 1.690", "O 0.118 0.220 2.050", "O -0.134 1.135 -0.274", "O -3.228 -2.186 1.046", "O -2.970 2.314 1.504", "O 2.229 -1.449 2.492", "H -0.264 -0.110 -3.446", "H 0.846 2.900 -2.163", "H 1.778 1.539 -3.955", "H 3.413 1.572 -1.803", "H 4.448 -0.760 -1.111", "H 2.818 -1.211 -2.911", "H 2.335 -1.551 0.565", "H 0.497 -3.632 0.259", "H 0.357 -2.801 -2.056", "H -1.641 -1.878 0.088", "H -1.554 -0.071 2.605", "H -2.887 0.672 2.468", "H 2.387 1.330 -0.525", "H -3.591 3.058 1.549", "H -0.468 -0.973 0.818", "H -4.007 -1.900 0.545", "H -3.057 -1.455 1.694", "H -1.324 2.619 1.686", "H -3.011 1.981 0.588", "H 1.481 -0.805 2.425", "H 2.969 -0.937 2.851"], "saddle 3": ["F 2.004 1.754 0.506", "Si 0.456 1.310 0.915", "F 0.322 2.737 1.795", "N -0.665 0.508 1.981", "Si -0.800 -1.183 2.132", "N -1.701 -1.892 0.689", "Si -3.179 -0.953 0.138", "N -2.691 0.294 -0.914", "Si -2.275 1.916 -0.603", "N -0.453 2.054 -0.536", "O 2.304 0.481 2.922", "O 0.075 -1.996 -1.461", "P 1.137 -0.961 -1.165", "O 1.021 0.158 -2.307", "O 2.554 -1.438 -1.043", "O 0.687 -0.237 0.163", "O 2.993 1.917 -2.149", "O -1.849 -1.266 -3.251", "O 3.927 -0.945 1.219", "H -1.042 -1.990 -0.137", "H -1.716 -1.477 3.255", "H 0.428 -1.984 2.240", "H -1.978 -2.859 0.921", "H -4.010 -1.953 -0.551", "H -3.785 -0.418 1.368", "H -2.488 -0.055 -1.869", "H -2.653 2.801 -1.720", "H -2.783 2.371 0.699", "H -0.074 1.623 -1.399", "H 2.886 -0.070 2.343", "H -1.079 1.065 2.728", "H 4.190 -1.809 1.569", "H 1.812 0.777 -2.345", "H -1.128 -1.595 -2.657", "H 3.882 1.555 -2.286", "H 2.907 2.017 -1.183", "H -0.192 3.048 -0.599", "H -2.430 -2.028 -3.389", "H 3.417 -1.147 0.389", "H 1.969 -0.133 3.590"], "intermediate 3": ["F 1.647 1.479 -0.600", "Si 0.264 1.017 0.338", "F 0.087 2.626 0.821", "N -1.169 0.514 1.303", "Si -1.319 -1.030 1.976", "N -2.023 -2.197 0.734", "Si -3.440 -1.547 -0.214", "N -2.898 -0.492 -1.438", "Si -2.529 1.184 -1.378", "N -0.747 1.417 -1.293", "O 1.464 0.749 1.744", "O -0.089 -2.864 -1.067", "P 0.886 -1.716 -1.169", "O 0.637 -1.032 -2.601", "O 2.352 -2.037 -1.014", "O 0.456 -0.656 -0.098", "O 2.457 0.842 -3.098", "O 3.416 -0.871 1.131", "O 2.477 2.907 2.909", "H -1.264 -2.497 0.040", "H -2.353 -1.026 3.035", "H -0.106 -1.722 2.446", "H -2.296 -3.067 1.216", "H -4.095 -2.732 -0.795", "H -4.266 -0.840 0.779", "H -2.729 -0.933 -2.346", "H -2.923 1.809 -2.660", "H -3.170 1.851 -0.238", "H -0.328 0.846 -2.041", "H 1.851 1.575 2.157", "H -1.665 1.254 1.798", "H 2.756 3.576 2.263", "H 1.369 -0.410 -2.882", "H 3.554 -1.553 1.806", "H 3.375 0.532 -3.107", "H 2.310 1.188 -2.192", "H -0.515 2.384 -1.549", "H 3.059 -1.355 0.331", "H 3.279 2.706 3.417", "H 2.231 0.119 1.537"], "saddle 4": ["F -1.240 -2.332 0.390", "Si -0.348 -0.943 0.043", "F -0.422 -1.318 -1.606", "N 0.686 0.541 -0.308", "Si 1.497 0.733 -1.849", "N 0.454 1.212 -3.143", "Si -0.886 0.475 -3.938", "N -2.316 0.615 -2.954", "Si -2.469 1.226 -1.374", "N -2.019 0.053 -0.058", "O 1.299 -3.450 2.385", "O 1.284 -1.062 3.749", "P 0.717 -0.049 2.815", "O -0.056 1.051 3.648", "O 1.825 0.669 1.959", "O -0.310 -0.607 1.798", "O 1.170 -2.023 0.193", "O 3.588 -1.023 0.558", "O -1.836 2.228 2.074", "H 0.175 1.404 -0.098", "H 2.481 1.834 -1.714", "H 2.197 -0.532 -2.145", "H 0.607 2.179 -3.436", "H -1.107 1.215 -5.207", "H -0.619 -0.941 -4.276", "H -3.168 0.206 -3.346", "H -3.884 1.548 -1.101", "H -1.585 2.379 -1.131", "H -2.760 -0.653 0.021", "H 1.286 -2.672 2.998", "H 3.302 -0.419 1.271", "H 4.140 -1.692 0.993", "H -1.487 3.005 1.608", "H -0.718 1.568 3.098", "H 0.512 -3.969 2.610", "H 2.092 -1.622 0.231", "H -2.080 0.595 0.821", "H 1.143 -2.658 0.980", "H 1.488 0.683 0.918", "H -2.634 2.545 2.526"], "intermediate 4": ["F -1.239 -1.517 1.502", "Si -0.477 -0.861 0.153", "F -1.973 -0.366 -0.491", "N 0.344 -0.180 -1.456", "Si -0.693 0.181 -2.903", "N -1.502 1.673 -2.719", "Si -2.774 2.223 -1.674", "N -2.249 2.677 -0.083", "Si -1.850 1.795 1.324", "N -0.343 0.815 1.072", "O 0.334 -4.503 0.253", "O 1.046 -1.034 3.158", "P 1.826 -1.810 1.967", "O 3.220 -1.258 1.972", "O 1.666 -3.296 2.155", "O 1.095 -1.356 0.645", "O -0.696 -2.453 -0.756", "O 1.779 2.078 -0.383", "O 3.835 1.209 1.131", "H 0.903 0.667 -1.232", "H -1.584 -0.975 -3.086", "H 0.257 0.302 -4.029", "H -1.043 2.435 -3.224", "H -3.305 3.458 -2.291", "H -3.814 1.182 -1.578", "H -1.976 3.661 -0.023", "H -2.893 0.858 1.769", "H -1.507 2.757 2.392", "H 0.376 1.419 0.621", "H 0.963 -4.917 -0.359", "H 0.888 -4.112 0.997", "H 2.568 1.830 0.168", "H 3.590 0.301 1.462", "H 1.857 3.023 -0.577", "H 0.150 -1.384 3.308", "H 3.971 1.740 1.931", "H 0.066 0.596 1.991", "H -0.265 -3.327 -0.356", "H 1.055 -0.874 -1.718", "H -1.604 -2.658 -1.032"], "saddle 5": ["F -1.244 -1.475 1.555", "Si -0.495 -0.872 0.159", "F -1.995 -0.336 -0.461", "N 0.330 -0.172 -1.450", "Si -0.717 0.151 -2.895", "N -1.532 1.644 -2.742", "Si -2.787 2.215 -1.688", "N -2.244 2.687 -0.109", "Si -1.840 1.823 1.309", "N -0.343 0.830 1.070", "O 0.388 -4.402 0.178", "O 1.003 -1.155 3.200", "P 1.812 -1.835 1.975", "O 3.204 -1.287 2.051", "O 1.668 -3.340 2.067", "O 1.100 -1.321 0.674", "O -0.697 -2.427 -0.687", "O 1.808 2.079 -0.385", "O 3.841 1.160 1.145", "H 0.881 0.681 -1.237", "H -1.604 -1.012 -3.051", "H 0.221 0.254 -4.034", "H -1.087 2.395 -3.275", "H -3.315 3.447 -2.317", "H -3.838 1.188 -1.567", "H -1.968 3.672 -0.063", "H -2.891 0.908 1.782", "H -1.488 2.806 2.356", "H 0.382 1.421 0.615", "H 1.011 -4.748 -0.483", "H 0.955 -4.027 0.968", "H 2.584 1.808 0.174", "H 3.588 0.263 1.498", "H 1.887 3.033 -0.528", "H 0.067 -1.428 3.218", "H 4.005 1.703 1.930", "H 0.059 0.621 1.993", "H -0.148 -3.461 -0.268", "H 1.043 -0.865 -1.704", "H -1.603 -2.624 -0.970"], "intermediate 5": ["F 0.588 1.271 -1.664", "Si 0.481 -0.023 -0.547", "F 1.956 -0.647 -1.091", "N 0.408 -1.490 0.725", "Si -0.764 -1.266 2.086", "N -2.366 -1.622 1.611", "Si -3.470 -0.852 0.519", "N -3.211 -1.154 -1.169", "Si -2.093 -0.543 -2.306", "N -0.395 -1.057 -1.935", "O -1.109 0.423 -0.012", "O 1.258 0.974 0.687", "P 2.584 0.967 1.479", "O 2.931 -0.309 2.148", "O 3.735 1.403 0.476", "O 2.434 2.131 2.536", "O 1.882 4.354 1.236", "O 2.528 3.117 -1.178", "O -0.562 -3.788 -0.847", "H 0.201 -2.392 0.264", "H -0.378 -2.294 3.084", "H -0.540 0.070 2.657", "H -2.719 -2.501 1.992", "H -4.777 -1.501 0.805", "H -3.591 0.592 0.801", "H -3.806 -1.895 -1.544", "H -2.405 -1.208 -3.596", "H -2.088 0.914 -2.510", "H 0.186 -0.986 -2.778", "H 1.800 2.527 -1.476", "H -1.237 1.354 0.213", "H 2.490 5.086 1.424", "H 1.356 -1.597 1.112", "H 3.429 2.075 -0.199", "H -0.407 -2.068 -1.713", "H 2.226 3.027 2.114", "H 2.100 4.063 0.320", "H 2.910 3.510 -1.977", "H -0.100 -4.593 -1.124", "H -1.461 -4.072 -0.619"], "saddle 6": ["F 0.944 0.890 -2.087", "Si 0.659 -0.188 -0.830", "F 2.097 -0.999 -1.132", "N 0.390 -1.325 0.693", "Si -0.796 -0.738 1.927", "N -2.415 -1.018 1.455", "Si -3.391 -0.448 0.142", "N -3.066 -1.154 -1.410", "Si -1.880 -0.858 -2.601", "N -0.235 -1.387 -2.048", "O -0.856 0.535 -0.420", "O 1.574 0.991 0.325", "P 2.916 0.802 1.244", "O 2.903 -0.579 1.802", "O 4.123 0.868 0.185", "O 2.972 1.980 2.164", "O 2.589 4.503 1.377", "O 0.558 3.198 0.338", "O -0.690 -3.815 -0.467", "H 0.129 -2.285 0.413", "H -0.553 -1.604 3.108", "H -0.439 0.646 2.271", "H -2.872 -1.745 2.008", "H -4.762 -0.910 0.479", "H -3.390 1.025 0.057", "H -3.663 -1.955 -1.624", "H -2.187 -1.726 -3.760", "H -1.754 0.542 -3.038", "H 0.385 -1.513 -2.857", "H 1.097 2.026 0.359", "H -0.995 1.454 -0.682", "H 3.255 4.780 0.729", "H 1.318 -1.404 1.147", "H 4.298 1.761 -0.158", "H -0.327 -2.336 -1.643", "H 2.878 3.605 1.691", "H 1.267 3.825 0.682", "H -0.168 3.227 0.983", "H -0.288 -4.694 -0.539", "H -1.629 -3.975 -0.281"], "intermediate 6": ["F 0.930 0.891 -2.077", "Si 0.633 -0.196 -0.832", "F 2.077 -0.998 -1.125", "N 0.371 -1.325 0.693", "Si -0.817 -0.742 1.929", "N -2.435 -1.021 1.454", "Si -3.413 -0.447 0.143", "N -3.088 -1.152 -1.410", "Si -1.904 -0.854 -2.601", "N -0.258 -1.386 -2.048", "O -0.869 0.540 -0.413", "O 1.566 0.992 0.339", "P 2.914 0.801 1.269", "O 2.883 -0.584 1.813", "O 4.117 0.866 0.209", "O 2.960 1.978 2.187", "O 2.664 4.515 1.352", "O 0.553 3.250 0.321", "O -0.624 -3.833 -0.484", "H 0.118 -2.287 0.414", "H -0.574 -1.611 3.106", "H -0.459 0.641 2.275", "H -2.891 -1.753 2.002", "H -4.784 -0.909 0.480", "H -3.408 1.026 0.060", "H -3.682 -1.956 -1.621", "H -2.210 -1.721 -3.762", "H -1.775 0.546 -3.033", "H 0.361 -1.511 -2.858", "H 1.126 1.976 0.364", "H -0.999 1.464 -0.665", "H 3.340 4.747 0.697", "H 1.300 -1.400 1.149", "H 4.301 1.761 -0.124", "H -0.349 -2.337 -1.644", "H 2.912 3.612 1.680", "H 1.271 3.858 0.657", "H -0.168 3.307 0.968", "H -0.144 -4.671 -0.565", "H -1.544 -4.079 -0.297"], "saddle 7": ["F -0.366 1.579 -2.182", "Si -0.449 1.240 -0.546", "F 0.460 2.571 -0.246", "N -0.272 0.847 1.326", "Si -1.544 1.579 2.404", "N -2.926 0.569 2.416", "Si -3.720 -0.417 1.229", "N -2.644 -1.518 0.425", "Si -1.864 -1.468 -1.085", "N -0.283 -0.549 -0.986", "O -2.067 1.505 -0.328", "O 2.290 0.498 -0.181", "P 3.002 -0.941 -0.151", "O 1.886 -1.901 0.194", "O 3.470 -1.186 -1.667", "O 4.233 -0.934 0.693", "O 0.224 -1.837 2.301", "O 3.857 2.573 -0.728", "O 1.343 -1.017 -3.352", "H -0.217 -0.163 1.578", "H -0.967 1.568 3.766", "H -1.723 2.971 1.957", "H -3.221 0.335 3.367", "H -4.686 -1.218 2.018", "H -4.435 0.351 0.193", "H -2.333 -2.288 1.023", "H -1.448 -2.818 -1.508", "H -2.652 -0.763 -2.108", "H 0.170 -0.618 -1.921", "H 2.893 1.266 -0.397", "H -2.597 1.836 -1.067", "H 0.931 -1.923 1.611", "H 0.650 1.203 1.606", "H 2.720 -1.155 -2.319", "H 0.388 -1.082 -0.384", "H 0.700 -1.706 3.135", "H 3.842 2.792 -1.674", "H 4.787 2.372 -0.539", "H 1.429 -0.325 -4.027", "H 1.137 -1.828 -3.844"], "intermediate 7": ["F 2.983 -0.949 -1.717", "Si 2.893 -0.354 -0.157", "F 2.666 0.235 1.443", "N 2.156 -1.945 0.396", "Si 1.732 -2.199 2.163", "N 0.409 -1.221 2.600", "Si 0.235 0.477 2.931", "N 0.017 1.499 1.550", "Si 1.090 2.205 0.437", "N 1.727 0.942 -0.731", "O -2.312 1.849 -2.170", "O -2.211 -1.986 -2.184", "P -1.187 -1.398 -1.115", "O -2.057 -1.077 0.181", "O -0.579 -0.112 -1.644", "O -0.223 -2.497 -0.776", "O 4.515 -0.095 -0.102", "O -2.804 1.454 0.471", "O -3.960 -0.170 -3.024", "H 1.245 -2.124 -0.138", "H 1.329 -3.618 2.212", "H 2.963 -1.957 2.931", "H -0.488 -1.706 2.521", "H 1.405 0.935 3.705", "H -1.010 0.601 3.723", "H -0.967 1.577 1.261", "H 2.270 2.855 1.030", "H 0.348 3.130 -0.443", "H 2.136 1.392 -1.563", "H -1.944 2.615 -2.634", "H -1.569 1.197 -2.050", "H -2.754 1.790 -0.456", "H -4.093 -0.193 -3.983", "H -3.715 1.605 0.767", "H -2.885 -1.321 -2.524", "H -2.370 -0.129 0.279", "H 0.853 0.465 -1.128", "H 4.854 0.272 0.729", "H 2.762 -2.707 0.057", "H -3.459 0.663 -2.848"], "saddle 8": ["F 3.010 -0.980 -1.730", "Si 2.891 -0.431 -0.146", "F 2.667 0.197 1.459", "N 2.070 -1.929 0.368", "Si 1.731 -2.224 2.102", "N 0.434 -1.245 2.645", "Si 0.283 0.456 2.943", "N 0.084 1.477 1.555", "Si 1.178 2.188 0.466", "N 1.813 0.953 -0.731", "O -2.473 1.852 -2.205", "O -2.131 -1.978 -2.130", "P -1.177 -1.263 -1.096", "O -2.044 -0.962 0.191", "O -0.588 0.003 -1.657", "O -0.157 -2.340 -0.718", "O 4.523 -0.189 -0.065", "O -2.775 1.535 0.485", "O -3.936 -0.322 -3.059", "H 0.884 -2.065 -0.216", "H 1.296 -3.638 2.159", "H 2.963 -2.043 2.893", "H -0.465 -1.730 2.630", "H 1.447 0.923 3.723", "H -0.967 0.607 3.725", "H -0.896 1.586 1.269", "H 2.359 2.819 1.076", "H 0.449 3.141 -0.397", "H 2.289 1.421 -1.516", "H -2.196 2.628 -2.714", "H -1.672 1.277 -2.100", "H -2.794 1.844 -0.453", "H -4.032 -0.365 -4.023", "H -3.670 1.668 0.833", "H -2.847 -1.374 -2.518", "H -2.350 -0.006 0.311", "H 0.950 0.537 -1.181", "H 4.846 0.159 0.779", "H 2.516 -2.738 -0.082", "H -3.510 0.550 -2.875"], "intermediate 8": ["F -0.930 0.679 -1.515", "Si -1.220 -0.479 -0.273", "F -1.400 -1.569 1.038", "N -2.902 -0.396 -0.552", "Si -3.718 0.515 -1.783", "N -3.710 2.232 -1.558", "Si -2.403 3.349 -1.420", "N -1.484 3.247 0.056", "Si -0.050 2.420 0.453", "N -0.345 0.671 0.901", "O 2.955 0.217 -1.419", "O 1.602 -2.870 0.398", "P 2.450 -1.968 1.370", "O 2.165 -2.443 2.832", "O 3.943 -2.389 1.192", "O 2.180 -0.514 1.133", "O -0.156 -1.565 -0.991", "O 4.845 -1.725 -1.128", "O -0.298 -2.046 3.496", "H 4.351 -2.144 0.282", "H -3.132 0.202 -3.106", "H -5.138 0.089 -1.750", "H -4.596 2.598 -1.204", "H -3.009 4.701 -1.448", "H -1.453 3.166 -2.536", "H -1.931 3.706 0.854", "H 0.936 2.389 -0.634", "H 0.514 2.986 1.695", "H -0.804 0.621 1.820", "H 4.218 -0.990 -1.356", "H 1.198 -2.311 3.135", "H 0.909 -2.379 -0.155", "H 2.589 0.035 -0.522", "H 2.237 -0.013 -2.029", "H 0.230 -1.265 -1.828", "H -0.722 -2.833 3.873", "H 0.597 0.229 1.071", "H -3.493 -0.942 0.073", "H 5.726 -1.319 -1.103", "H -0.751 -1.890 2.640"], "saddle 9": ["F 1.672 -4.148 0.854", "Si 0.741 -2.831 0.931", "F -0.581 -3.530 1.611", "N 1.153 -1.740 2.176", "Si 0.149 -0.718 3.140", "N -0.092 0.816 2.316", "Si 1.181 1.627 1.409", "N 1.572 0.769 -0.024", "Si 2.960 -0.179 -0.372", "N 2.715 -1.929 -0.217", "O -3.798 3.086 -1.789", "O -2.373 -1.421 -0.757", "P -2.262 0.143 -0.756", "O -2.286 0.654 0.730", "O -1.067 0.648 -1.505", "O -3.640 0.569 -1.343", "O 0.758 -1.078 -2.568", "O -1.094 3.377 -1.841", "O -0.009 -2.450 -0.470", "H 2.150 -1.541 2.269", "H -1.175 -1.339 3.348", "H 0.828 -0.488 4.438", "H -0.596 1.485 2.912", "H 2.427 1.730 2.206", "H 0.640 2.974 1.120", "H 0.792 0.720 -0.690", "H 3.454 0.098 -1.738", "H 3.978 0.170 0.645", "H 3.475 -2.369 0.309", "H -2.834 3.327 -1.823", "H -4.163 3.578 -1.036", "H -1.491 -1.892 -0.607", "H -1.413 0.661 1.257", "H 0.031 -0.433 -2.401", "H 0.531 -1.528 -3.395", "H 2.685 -2.411 -1.119", "H -3.749 1.581 -1.503", "H -0.731 3.611 -2.708", "H 0.428 -2.002 -1.249", "H -0.964 2.402 -1.759"], "the products' complex": ["F 1.498 -3.445 -0.980", "Si 0.418 -2.413 -1.664", "F 0.546 -3.230 -3.140", "N 0.347 -1.520 0.055", "Si 1.921 -1.052 0.832", "N 1.867 0.565 1.378", "Si 2.695 1.936 0.726", "N 2.353 2.231 -0.955", "Si 0.985 2.891 -1.720", "N -0.277 1.582 -1.955", "O -3.043 -1.580 0.214", "O -0.975 2.816 1.712", "P -1.598 1.466 1.618", "O -1.595 0.756 0.282", "O -3.164 1.510 2.021", "O -0.915 0.537 2.723", "O -1.649 -1.994 2.514", "O -1.196 -2.774 -1.492", "O 0.965 -0.978 -2.312", "H -0.276 -0.692 0.011", "H 2.081 -2.035 1.922", "H 2.996 -1.156 -0.169", "H 1.169 0.763 2.101", "H 2.271 3.102 1.526", "H 4.159 1.729 0.780", "H 3.046 1.835 -1.596", "H 1.292 3.348 -3.087", "H 0.317 3.902 -0.886", "H -0.969 1.810 -2.680", "H -2.188 -2.329 3.247", "H -2.638 -0.680 0.189", "H -0.143 -2.150 0.703", "H -0.816 1.361 -1.071", "H -3.342 1.998 2.842", "H -2.256 -1.951 1.728", "H 0.166 0.675 -2.218", "H -1.581 -3.286 -2.220", "H -1.196 -0.430 2.687", "H 1.209 -1.030 -3.249", "H -2.485 -2.086 -0.416"], "saddle 10": ["F 1.948 2.949 -2.352", "Si 0.782 1.823 -2.405", "F 0.462 1.736 -3.972", "N -0.568 2.382 -1.561", "Si -0.599 2.923 0.096", "N 0.485 1.979 1.051", "Si 2.140 2.160 1.371", "N 3.041 0.694 0.710", "Si 3.120 0.297 -1.082", "N 1.561 0.455 -1.766", "O -3.151 -0.907 1.266", "O 0.219 -1.904 -0.182", "P 0.349 -1.680 1.399", "O -0.089 -3.053 2.075", "O 1.813 -1.485 1.677", "O -0.579 -0.568 1.831", "O -2.299 -1.980 -1.056", "O -2.707 -3.434 2.239", "O -1.203 -0.401 -3.072", "H -1.429 2.507 -2.097", "H -0.162 4.336 0.201", "H -1.985 2.772 0.587", "H 0.070 1.085 1.380", "H 2.507 2.117 2.800", "H 2.685 3.341 0.678", "H 4.003 0.710 1.087", "H 4.073 1.259 -1.655", "H 3.589 -1.097 -1.111", "H 0.930 -0.323 -1.540", "H -3.726 -0.152 1.455", "H -2.221 -0.647 1.519", "H -0.723 -1.979 -0.513", "H -1.082 -3.199 2.148", "H 2.590 -0.170 1.165", "H -2.694 -2.854 -1.197", "H -2.778 -1.576 -0.288", "H -2.998 -3.581 3.152", "H -3.064 -2.549 1.990", "H -1.625 -0.981 -2.403", "H -0.685 -1.005 -3.625"], "intermediate 9": ["F 1.476 2.502 -1.727", "Si 0.365 1.342 -2.302", "F 0.499 1.896 -3.835", "N -0.889 1.936 -1.297", "Si -0.609 2.873 0.128", "N 0.546 2.146 1.199", "Si 2.236 2.239 1.264", "N 2.975 0.701 0.565", "Si 3.002 0.218 -1.209", "N 1.441 0.060 -1.868", "O -3.115 -1.025 0.929", "O 0.072 -2.282 0.189", "P 0.314 -1.730 1.570", "O -0.093 -2.823 2.666", "O 1.705 -1.273 1.904", "O -0.662 -0.487 1.841", "O -1.863 -1.634 -1.415", "O -2.671 -3.421 2.284", "O -0.890 0.084 -3.045", "H -1.823 1.545 -1.402", "H -0.118 4.236 -0.173", "H -1.911 2.948 0.831", "H 0.154 1.325 1.680", "H 2.758 2.190 2.645", "H 2.777 3.383 0.514", "H 3.952 0.657 0.897", "H 3.862 1.225 -1.850", "H 3.648 -1.109 -1.167", "H 1.095 -0.897 -1.930", "H -3.848 -0.392 0.940", "H -1.603 -0.616 1.532", "H -1.103 -1.916 -0.810", "H -1.045 -3.121 2.570", "H 2.491 -0.100 1.089", "H -2.175 -2.440 -1.854", "H -2.879 -1.179 -0.018", "H -3.186 -3.484 3.104", "H -2.976 -2.592 1.850", "H -0.619 -0.360 -3.865", "H -1.290 -0.627 -2.423"], "saddle 11": ["F 1.428 2.403 -1.603", "Si 0.272 1.244 -2.248", "F 0.342 2.036 -3.695", "N -0.894 1.826 -1.113", "Si -0.540 2.846 0.227", "N 0.670 2.218 1.309", "Si 2.361 2.245 1.233", "N 3.009 0.683 0.497", "Si 3.017 0.250 -1.292", "N 1.462 0.016 -1.924", "O -3.153 -1.043 0.764", "O 0.039 -2.302 0.169", "P 0.246 -1.684 1.544", "O -0.185 -2.747 2.650", "O 1.635 -1.232 1.867", "O -0.737 -0.444 1.721", "O -1.653 -1.773 -1.488", "O -2.732 -3.384 2.230", "O -0.821 0.016 -2.957", "H -1.796 1.354 -1.092", "H -0.095 4.198 -0.177", "H -1.797 2.956 1.009", "H 0.291 1.468 1.897", "H 2.969 2.182 2.579", "H 2.894 3.366 0.447", "H 3.984 0.582 0.821", "H 3.845 1.299 -1.911", "H 3.732 -1.045 -1.290", "H 1.208 -0.950 -2.123", "H -3.897 -0.422 0.745", "H -1.670 -0.593 1.396", "H -0.874 -2.009 -0.725", "H -1.137 -3.052 2.544", "H 2.489 -0.096 1.006", "H -1.835 -2.574 -2.008", "H -2.916 -1.227 -0.168", "H -3.269 -3.418 3.037", "H -3.036 -2.580 1.750", "H -1.298 -0.994 -2.159", "H -1.558 0.381 -3.469"], "intermediate 10": ["F -0.257 -2.153 -2.251", "Si 1.093 -1.166 -1.976", "F 2.519 -0.117 -1.641", "N 1.245 -1.669 -0.315", "Si 2.461 -1.170 0.753", "N 2.270 0.615 1.213", "Si 2.731 2.041 0.120", "N 1.457 2.449 -0.923", "Si 0.984 1.862 -2.484", "N 0.197 0.308 -2.362", "O -2.453 -2.224 0.237", "O -0.568 0.743 1.799", "P -1.577 1.419 0.791", "O -1.684 0.484 -0.471", "O -3.011 1.377 1.425", "O -1.154 2.810 0.515", "O 1.944 -1.932 -3.196", "O -4.467 -0.817 1.582", "O -0.922 -1.711 2.416", "H 0.523 -2.282 0.061", "H 2.279 -1.844 2.055", "H 3.860 -1.278 0.309", "H 2.769 0.751 2.106", "H 3.999 1.691 -0.531", "H 2.910 3.108 1.126", "H 0.685 2.927 -0.441", "H 2.144 1.875 -3.400", "H -0.045 2.800 -2.995", "H -0.548 0.160 -3.047", "H -1.476 -2.031 1.655", "H -2.114 -1.430 -0.220", "H 1.264 0.745 1.468", "H -0.895 0.455 -1.138", "H -3.517 0.507 1.476", "H -3.278 -1.895 0.654", "H 2.838 -1.584 -3.324", "H -5.343 -0.679 1.184", "H -4.643 -1.090 2.498", "H -0.744 -0.236 2.070", "H -1.476 -1.821 3.203"], "saddle 12": ["F -0.254 -2.180 -2.196", "Si 1.088 -1.184 -1.940", "F 2.494 -0.115 -1.637", "N 1.272 -1.685 -0.287", "Si 2.492 -1.168 0.772", "N 2.280 0.616 1.226", "Si 2.732 2.036 0.124", "N 1.442 2.437 -0.905", "Si 0.938 1.856 -2.451", "N 0.132 0.292 -2.285", "O -2.450 -2.171 0.212", "O -0.552 0.756 1.815", "P -1.555 1.404 0.769", "O -1.624 0.469 -0.468", "O -2.994 1.378 1.415", "O -1.141 2.806 0.509", "O 1.901 -1.894 -3.213", "O -4.501 -0.808 1.546", "O -0.908 -1.729 2.400", "H 0.565 -2.309 0.097", "H 2.331 -1.845 2.075", "H 3.886 -1.256 0.308", "H 2.777 0.760 2.119", "H 3.991 1.684 -0.542", "H 2.921 3.111 1.120", "H 0.676 2.918 -0.414", "H 2.058 1.821 -3.410", "H -0.106 2.785 -2.943", "H -0.544 0.122 -3.037", "H -1.470 -2.025 1.636", "H -2.110 -1.350 -0.199", "H 1.272 0.739 1.480", "H -0.787 0.419 -1.244", "H -3.508 0.518 1.445", "H -3.285 -1.869 0.628", "H 2.781 -1.526 -3.373", "H -5.367 -0.662 1.132", "H -4.696 -1.077 2.458", "H -0.722 -0.220 2.073", "H -1.456 -1.856 3.189"], "intermediate 11": ["F -0.516 2.300 1.470", "Si -0.369 0.793 2.388", "F -0.240 -0.690 3.177", "N -1.163 -0.049 0.956", "Si -1.855 0.939 -0.392", "N -0.590 1.635 -1.319", "Si 0.471 2.949 -1.081", "N 1.983 2.409 -0.183", "Si 2.159 2.356 1.647", "N 1.342 1.023 2.317", "O -2.937 -2.255 1.451", "O 0.692 -0.827 -2.586", "P 1.633 -1.191 -1.354", "O 2.443 -2.509 -1.806", "O 0.818 -1.637 -0.168", "O 2.577 -0.040 -1.167", "O -1.410 1.367 3.545", "O -1.208 -3.384 -0.386", "O -1.323 -2.468 -2.970", "H -1.860 -0.753 1.289", "H -2.798 1.910 0.181", "H -2.550 -0.041 -1.250", "H -0.313 1.035 -2.104", "H -0.103 4.086 -0.353", "H 1.027 3.351 -2.388", "H 2.758 2.993 -0.534", "H 3.612 2.172 1.834", "H 1.728 3.689 2.099", "H 1.924 0.278 2.697", "H -0.911 -4.298 -0.257", "H 3.042 -2.365 -2.558", "H -0.064 -1.475 -2.757", "H -2.828 -2.672 2.318", "H -2.359 -2.774 0.841", "H -1.722 2.272 3.397", "H -1.375 -2.920 -2.091", "H 2.216 1.432 -0.557", "H -0.409 -0.655 0.534", "H -0.399 -2.817 -0.268", "H -1.123 -3.169 -3.609"]}, "run_times": ["search by a learned potential (OrbMol-v2) plus a model of solvation, 3 runs (40 atoms): 1,222 to 1,520 s each on 32 vCPUs (AMD EPYC).", "convergence of saddles, with the descents to their ends, by B3LYP-D4 in C-PCM water, in PySCF, 31 runs (40 atoms): 736 to 2,652 s each on 16 vCPUs (AMD EPYC, Intel Xeon).", "relaxation of the lowest candidates by B3LYP-D4 in C-PCM water, in PySCF, 21 runs (40 atoms): 118 to 2,296 s each on 16 vCPUs (AMD EPYC, Intel Xeon).", "vibrations by B3LYP-D4 in C-PCM water, in PySCF, 50 runs (40 atoms): 1,189 to 2,912 s each on 32 vCPUs (AMD EPYC, Intel Xeon).", "def2-TZVPD single points in PySCF, in four functionals in SMD water, and in ωB97M-V also in C-PCM and a vacuum, 28 runs (40 atoms): 1,035 to 1,741 s each on 16 vCPUs (AMD EPYC, Intel Xeon).", "search by a learned potential (OrbMol-v2) plus a model of solvation, 3 runs (20 to 23 atoms): 161 to 636 s each on 16 vCPUs (AMD EPYC, Intel Xeon).", "relaxation of the lowest candidates by B3LYP-D4 in C-PCM water, in PySCF, 3 runs (20 to 23 atoms): 182 to 405 s each on 8 vCPUs (AMD EPYC).", "vibrations by B3LYP-D4 in C-PCM water, in PySCF, 3 runs (20 to 23 atoms): 343 to 797 s each on 16 vCPUs (AMD EPYC, Intel Xeon).", "search by a learned potential (OrbMol-v2) plus a model of solvation (3 atoms): 10 s on 4 vCPUs (AMD EPYC).", "relaxation of the lowest candidates by B3LYP-D4 in C-PCM water, in PySCF (3 atoms): 17 s on 4 vCPUs (AMD EPYC).", "vibrations by B3LYP-D4 in C-PCM water, in PySCF (3 atoms): 7 s on 4 vCPUs (AMD EPYC).", "def2-TZVPD single points in PySCF, in four functionals in SMD water, and in ωB97M-V also in C-PCM and a vacuum, 4 runs (3 to 23 atoms): 18 to 755 s each on 4 vCPUs (AMD EPYC, Intel Xeon)."]}